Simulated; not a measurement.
{"material": "Au in Al at 750 K", "family": "solutes at the grain boundaries of a chip's metals", "design": {"metal": "Al", "solute": "Au", "kelvin": 750}, "subject": "A solute's segregation to high-angle grain boundaries of a metal", "method": "The DFT code: r²SCAN with PAW at 420 eV and Gaussian smearing of 0.2 eV, extrapolated to none, with spin where the host is Ni, and a starting spin on solutes that may keep one. One solute lies in a cube of 108 atoms, or at one of three high-angle boundaries in a periodic bicrystal of 88 to 100. The learned potential PET-OMat (or PET-MAD, for O and F in Ni) picks up to four sites at each, and DFT relaxes them. The boundaries' widths, the harmonic vibrations and the thermal expansion come from such a potential. White and Coghlan's isotherm combines the sites. Each energy is corrected, from DFT's stress, for the strain that the cell would release if the grain could swell or the boundary widen. The boundary's stiffness is the potential's.", "check_against_measurements": {"summary": "Fourteen pairs, eleven in Cu or Ni and one each in Al, Pt and Nb, were compared with tracer diffusion, Auger spectra, microanalysis and boundary energies (among them Divinski and co-workers' on Ag, Bi, Ge and Ni in Cu), whose methods can differ by 0.3 eV, and by 0.9 for Fe in Cu. The change between two solutes, which was tested only in Cu and Ni, was 0.28 eV off, against 0.46 for predicting no change (in Cu alone, 0.27 against 0.34), with 17 of 18 large changes in the right direction, and our values were on average 0.2 eV too strong, and up to 0.5, or 0.7 for Co in Nb, a metal that isn't offered because one of our boundaries in it is unsound. The measured values were about 0.6 of ours, so the error grows with the strength, and none stronger than −1.1 eV was checked outside Fe. In Fe, which isn't offered, ten pairs did worse than predicting no change (0.55 against 0.35). Six more pairs, whose measurements are probably only bounds, came out 0.2 to 0.7 eV stronger than those, and nothing checks a solute in Ag, the deepest site or the added volume. The clean boundaries' energies, which the reports print, failed a check against hot metals (0.92 J/m² in Cu, against 0.63).", "properties": {"free energy of segregation to the boundaries": {"bar": "missed, with an error in a change of 0.28 eV on the fourteen pairs that we picked after seeing the measurements and before calculating, which is just at the bar and beats the 0.46 of predicting no change, and of 0.47 eV, with 12 of 18 large changes in the right direction, under the rules as first written, where predicting no change gives 0.39", "least_change_taken_as_resolved": "0.55 eV"}}, "failed": {"a clean boundary's energy": "an error in a change of 0.60 in the logarithm, against a bar of 0.30 and 0.50 for predicting no change"}}, "limits": "Three ordered boundaries stand for a polycrystal's. The sites fill independently, so solutes neither attract nor repel one another, beyond their own images 7 to 10 Å away. Whether the solute would dissolve or precipitate isn't tested. A site is set aside if the boundary rebuilds around it and stays so without the solute. In the small cell one grain can slide about 1 Å towards a solute. Such sites are kept, and their number is rough. A solute with no preference comes out near −0.05 eV, since the sites that are counted can make several monolayers. A solute with spin starts from one state in each cell, and no lower one is sought. In test cells of non-magnetic metals, of which only Cu's had a grain boundary, other starts lowered none by more than 0.13 eV, except Co in Au (0.7 eV).", "values": [{"property": "volume that one dissolved atom adds", "value": 0.616, "unit": "Å³"}, {"property": "free energy of segregation to the boundaries", "value": -0.472, "unit": "eV"}, {"property": "segregation energy at the deepest site that was calculated", "value": -0.527, "unit": "eV"}], "free_energy_of_segregation_eV_by_kelvin": {"400": -0.47, "500": -0.47, "600": -0.47, "700": -0.471, "800": -0.474, "900": -0.479}, "report": "Al is fcc here, with a = 3.993 Å and a bulk modulus of 92 GPa.\nIn the grain, Au (in place of one Al, 12 neighbours at 2.83 Å and the next at 4.01) changes the volume by +0.62 Å³, or +4% of one Al atom's. The learned potential PET-OMat relaxed that cell, and r²SCAN relaxed it further.\nThe energy to move one Au from the grain to each site, without vibrations, so that a negative one attracts it. The learned potential PET-OMat picked and first relaxed these sites, and r²SCAN in the DFT code relaxed them further wherever its forces asked for that. A site's number names a place in that clean boundary, and is the same for every solute in this metal. Its count can take in other sites that are nearly alike.\n  Σ5(210) tilt, clean 0.66 J/m² at 0 K:\n    -0.53 eV, counted as 5.6 sites/nm² (in place of one Al, 0.1 Å from site 1, with like sites only 2.54 Å apart, 10 neighbours at 2.52–3.04 Å and the next at 3.83)\n    -0.51 eV, counted as 5.6 sites/nm² (in place of one Al, 0.2 Å from site 1, with like sites only 2.54 Å apart, 10 neighbours at 2.52–3.26 Å and the next at 3.80)\n    -0.48 eV, counted as 5.6 sites/nm² (interstitial, 9 neighbours at 2.52–2.86 Å and the next at 3.38)\n  Σ9(221) tilt, clean 0.61 J/m² at 0 K:\n    -0.49 eV, counted as 8.4 sites/nm² (in place of one Al, with the grains slid, 10 neighbours at 2.59–2.86 Å and the next at 3.90)\n    -0.36 eV, counted as 4.2 sites/nm² (in place of one Al, 0.3 Å from site 2, with like sites only 2.82 Å apart, 10 neighbours at 2.60–3.08 Å and the next at 3.89), with an unstable mode in the potential\n    -0.12 eV, counted as 8.4 sites/nm² (in place of one Al, with the grains slid, 11 neighbours at 2.71–2.89 Å and the next at 3.67)\n    -0.01 eV, counted as 4.2 sites/nm² (interstitial, with like sites only 2.78 Å apart, 8 neighbours at 2.46–2.72 Å and the next at 3.54)\n  Σ5(100) twist, clean 0.49 J/m² at 0 K:\n    -0.46 eV, counted as 20.1 sites/nm² (in place of one Al, 0.2 Å from site 1, with like sites only 2.62 Å apart, 10 neighbours at 2.59–3.19 Å and the next at 3.79)\n    -0.02 eV, counted as 20.1 sites/nm² (in place of one Al, 0.2 Å from site 3, with like sites only 2.79 Å apart, 12 neighbours at 2.69–2.99 Å and the next at 3.93)\n    +0.01 eV, counted as 5.0 sites/nm² (in place of one Al, 0.2 Å from site 2, 12 neighbours at 2.76–3.15 Å and the next at 3.92)\nTo the three boundaries together, at 750 K and a quarter of a monolayer, the free energy of segregation is -0.47 eV. It would be -0.49 without the vibrations and thermal expansion, which are the learned potential's, on the structures that it relaxed.", "cells": [{"cell": "clean grain", "dft_version": "0.2.0", "k_mesh": [8, 8, 8], "energy_eV": -58364.29508489518, "stress_GPa": [[-0.036, 0.0, -0.0], [0.0, -0.036, 0.0], [-0.0, 0.0, -0.036]], "total_site_moment_bohr_magnetons": 0.0, "start_made_by": "the ideal lattice", "start_angstrom": {"symbols": ["Al", "Al", "Al", "Al", "Al", "Al", "Al", "Al", "Al", "Al", "Al", "Al", "Al", "Al", "Al", "Al", "Al", "Al", "Al", "Al", "Al", "Al", "Al", "Al", "Al", "Al", "Al", "Al", "Al", "Al", "Al", "Al", "Al", "Al", "Al", "Al", "Al", "Al", "Al", "Al", "Al", "Al", "Al", "Al", "Al", "Al", "Al", "Al", "Al", "Al", "Al", "Al", "Al", "Al", "Al", "Al", "Al", "Al", "Al", "Al", "Al", "Al", "Al", "Al", "Al", "Al", "Al", "Al", "Al", "Al", "Al", "Al", "Al", "Al", "Al", "Al", "Al", "Al", "Al", "Al", "Al", "Al", "Al", "Al", "Al", "Al", "Al", "Al", "Al", "Al", "Al", "Al", "Al", "Al", "Al", "Al", "Al", "Al", "Al", "Al", "Al", "Al", "Al", "Al", "Al", "Al", "Al", "Al"], "cell": [[11.9796, 0.0, 0.0], [0.0, 11.9796, 0.0], [0.0, 0.0, 11.9796]], "positions": [[0.0, 0.0, 0.0], [0.0, 1.9966, 1.9966], [1.9966, 0.0, 1.9966], [1.9966, 1.9966, 0.0], [0.0, 0.0, 3.9932], [0.0, 1.9966, 5.9898], [1.9966, 0.0, 5.9898], [1.9966, 1.9966, 3.9932], [0.0, 0.0, 7.9864], [0.0, 1.9966, 9.983], [1.9966, 0.0, 9.983], [1.9966, 1.9966, 7.9864], [0.0, 3.9932, 0.0], [0.0, 5.9898, 1.9966], [1.9966, 3.9932, 1.9966], [1.9966, 5.9898, 0.0], [0.0, 3.9932, 3.9932], [0.0, 5.9898, 5.9898], [1.9966, 3.9932, 5.9898], [1.9966, 5.9898, 3.9932], [0.0, 3.9932, 7.9864], [0.0, 5.9898, 9.983], [1.9966, 3.9932, 9.983], [1.9966, 5.9898, 7.9864], [0.0, 7.9864, 0.0], [0.0, 9.983, 1.9966], [1.9966, 7.9864, 1.9966], [1.9966, 9.983, 0.0], [0.0, 7.9864, 3.9932], [0.0, 9.983, 5.9898], [1.9966, 7.9864, 5.9898], [1.9966, 9.983, 3.9932], [0.0, 7.9864, 7.9864], [0.0, 9.983, 9.983], [1.9966, 7.9864, 9.983], [1.9966, 9.983, 7.9864], [3.9932, 0.0, 0.0], [3.9932, 1.9966, 1.9966], [5.9898, 0.0, 1.9966], [5.9898, 1.9966, 0.0], [3.9932, 0.0, 3.9932], [3.9932, 1.9966, 5.9898], [5.9898, 0.0, 5.9898], [5.9898, 1.9966, 3.9932], [3.9932, 0.0, 7.9864], [3.9932, 1.9966, 9.983], [5.9898, 0.0, 9.983], [5.9898, 1.9966, 7.9864], [3.9932, 3.9932, 0.0], [3.9932, 5.9898, 1.9966], [5.9898, 3.9932, 1.9966], [5.9898, 5.9898, 0.0], [3.9932, 3.9932, 3.9932], [3.9932, 5.9898, 5.9898], [5.9898, 3.9932, 5.9898], [5.9898, 5.9898, 3.9932], [3.9932, 3.9932, 7.9864], [3.9932, 5.9898, 9.983], [5.9898, 3.9932, 9.983], [5.9898, 5.9898, 7.9864], [3.9932, 7.9864, 0.0], [3.9932, 9.983, 1.9966], [5.9898, 7.9864, 1.9966], [5.9898, 9.983, 0.0], [3.9932, 7.9864, 3.9932], [3.9932, 9.983, 5.9898], [5.9898, 7.9864, 5.9898], [5.9898, 9.983, 3.9932], [3.9932, 7.9864, 7.9864], [3.9932, 9.983, 9.983], [5.9898, 7.9864, 9.983], [5.9898, 9.983, 7.9864], [7.9864, 0.0, 0.0], [7.9864, 1.9966, 1.9966], [9.983, 0.0, 1.9966], [9.983, 1.9966, 0.0], [7.9864, 0.0, 3.9932], [7.9864, 1.9966, 5.9898], [9.983, 0.0, 5.9898], [9.983, 1.9966, 3.9932], [7.9864, 0.0, 7.9864], [7.9864, 1.9966, 9.983], [9.983, 0.0, 9.983], [9.983, 1.9966, 7.9864], [7.9864, 3.9932, 0.0], [7.9864, 5.9898, 1.9966], [9.983, 3.9932, 1.9966], [9.983, 5.9898, 0.0], [7.9864, 3.9932, 3.9932], [7.9864, 5.9898, 5.9898], [9.983, 3.9932, 5.9898], [9.983, 5.9898, 3.9932], [7.9864, 3.9932, 7.9864], [7.9864, 5.9898, 9.983], [9.983, 3.9932, 9.983], [9.983, 5.9898, 7.9864], [7.9864, 7.9864, 0.0], [7.9864, 9.983, 1.9966], [9.983, 7.9864, 1.9966], [9.983, 9.983, 0.0], [7.9864, 7.9864, 3.9932], [7.9864, 9.983, 5.9898], [9.983, 7.9864, 5.9898], [9.983, 9.983, 3.9932], [7.9864, 7.9864, 7.9864], [7.9864, 9.983, 9.983], [9.983, 7.9864, 9.983], [9.983, 9.983, 7.9864]]}, "relaxed_by_dft_angstrom": {"symbols": ["Al", "Al", "Al", "Al", "Al", "Al", "Al", "Al", "Al", "Al", "Al", "Al", "Al", "Al", "Al", "Al", "Al", "Al", "Al", "Al", "Al", "Al", "Al", "Al", "Al", "Al", "Al", "Al", "Al", "Al", "Al", "Al", "Al", "Al", "Al", "Al", "Al", "Al", "Al", "Al", "Al", "Al", "Al", "Al", "Al", "Al", "Al", "Al", "Al", "Al", "Al", "Al", "Al", "Al", "Al", "Al", "Al", "Al", "Al", "Al", "Al", "Al", "Al", "Al", "Al", "Al", "Al", "Al", "Al", "Al", "Al", "Al", "Al", "Al", "Al", "Al", "Al", "Al", "Al", "Al", "Al", "Al", "Al", "Al", "Al", "Al", "Al", "Al", "Al", "Al", "Al", "Al", "Al", "Al", "Al", "Al", "Al", "Al", "Al", "Al", "Al", "Al", "Al", "Al", "Al", "Al", "Al", "Al"], "cell": [[11.9796, 0.0, 0.0], [0.0, 11.9796, 0.0], [0.0, 0.0, 11.9796]], "positions": [[0.0, 0.0, -0.0], [0.0, 1.9966, 1.9966], [1.9966, 0.0, 1.9966], [1.9966, 1.9966, -0.0], [0.0, 0.0, 3.9932], [0.0, 1.9966, 5.9898], [1.9966, 0.0, 5.9898], [1.9966, 1.9966, 3.9932], [0.0, 0.0, 7.9864], [0.0, 1.9966, 9.983], [1.9966, 0.0, 9.983], [1.9966, 1.9966, 7.9864], [0.0, 3.9932, -0.0], [0.0, 5.9898, 1.9966], [1.9966, 3.9932, 1.9966], [1.9966, 5.9898, -0.0], [0.0, 3.9932, 3.9932], [0.0, 5.9898, 5.9898], [1.9966, 3.9932, 5.9898], [1.9966, 5.9898, 3.9932], [0.0, 3.9932, 7.9864], [0.0, 5.9898, 9.983], [1.9966, 3.9932, 9.983], [1.9966, 5.9898, 7.9864], [0.0, 7.9864, -0.0], [0.0, 9.983, 1.9966], [1.9966, 7.9864, 1.9966], [1.9966, 9.983, -0.0], [0.0, 7.9864, 3.9932], [0.0, 9.983, 5.9898], [1.9966, 7.9864, 5.9898], [1.9966, 9.983, 3.9932], [0.0, 7.9864, 7.9864], [0.0, 9.983, 9.983], [1.9966, 7.9864, 9.983], [1.9966, 9.983, 7.9864], [3.9932, 0.0, -0.0], [3.9932, 1.9966, 1.9966], [5.9898, 0.0, 1.9966], [5.9898, 1.9966, -0.0], [3.9932, 0.0, 3.9932], [3.9932, 1.9966, 5.9898], [5.9898, 0.0, 5.9898], [5.9898, 1.9966, 3.9932], [3.9932, 0.0, 7.9864], [3.9932, 1.9966, 9.983], [5.9898, 0.0, 9.983], [5.9898, 1.9966, 7.9864], [3.9932, 3.9932, -0.0], [3.9932, 5.9898, 1.9966], [5.9898, 3.9932, 1.9966], [5.9898, 5.9898, -0.0], [3.9932, 3.9932, 3.9932], [3.9932, 5.9898, 5.9898], [5.9898, 3.9932, 5.9898], [5.9898, 5.9898, 3.9932], [3.9932, 3.9932, 7.9864], [3.9932, 5.9898, 9.983], [5.9898, 3.9932, 9.983], [5.9898, 5.9898, 7.9864], [3.9932, 7.9864, -0.0], [3.9932, 9.983, 1.9966], [5.9898, 7.9864, 1.9966], [5.9898, 9.983, -0.0], [3.9932, 7.9864, 3.9932], [3.9932, 9.983, 5.9898], [5.9898, 7.9864, 5.9898], [5.9898, 9.983, 3.9932], [3.9932, 7.9864, 7.9864], [3.9932, 9.983, 9.983], [5.9898, 7.9864, 9.983], [5.9898, 9.983, 7.9864], [7.9864, 0.0, -0.0], [7.9864, 1.9966, 1.9966], [9.983, 0.0, 1.9966], [9.983, 1.9966, -0.0], [7.9864, 0.0, 3.9932], [7.9864, 1.9966, 5.9898], [9.983, 0.0, 5.9898], [9.983, 1.9966, 3.9932], [7.9864, 0.0, 7.9864], [7.9864, 1.9966, 9.983], [9.983, 0.0, 9.983], [9.983, 1.9966, 7.9864], [7.9864, 3.9932, -0.0], [7.9864, 5.9898, 1.9966], [9.983, 3.9932, 1.9966], [9.983, 5.9898, -0.0], [7.9864, 3.9932, 3.9932], [7.9864, 5.9898, 5.9898], [9.983, 3.9932, 5.9898], [9.983, 5.9898, 3.9932], [7.9864, 3.9932, 7.9864], [7.9864, 5.9898, 9.983], [9.983, 3.9932, 9.983], [9.983, 5.9898, 7.9864], [7.9864, 7.9864, -0.0], [7.9864, 9.983, 1.9966], [9.983, 7.9864, 1.9966], [9.983, 9.983, -0.0], [7.9864, 7.9864, 3.9932], [7.9864, 9.983, 5.9898], [9.983, 7.9864, 5.9898], [9.983, 9.983, 3.9932], [7.9864, 7.9864, 7.9864], [7.9864, 9.983, 9.983], [9.983, 7.9864, 9.983], [9.983, 9.983, 7.9864]]}}, {"cell": "grain with one Au", "site": "in place of one Al, 12 neighbours at 2.83 Å and the next at 4.01", "energy_from_the_grain_eV": 0.0, "k_mesh": [8, 8, 8], "energy_eV": -70987.88159315262, "stress_GPa": [[-0.0689, 0.0, -0.0], [0.0, -0.0689, -0.0], [-0.0, -0.0, -0.0689]], "total_site_moment_bohr_magnetons": 0.0, "start_made_by": "relaxation in the learned potential PET-OMat", "start_angstrom": {"symbols": ["Au", "Al", "Al", "Al", "Al", "Al", "Al", "Al", "Al", "Al", "Al", "Al", "Al", "Al", "Al", "Al", "Al", "Al", "Al", "Al", "Al", "Al", "Al", "Al", "Al", "Al", "Al", "Al", "Al", "Al", "Al", "Al", "Al", "Al", "Al", "Al", "Al", "Al", "Al", "Al", "Al", "Al", "Al", "Al", "Al", "Al", "Al", "Al", "Al", "Al", "Al", "Al", "Al", "Al", "Al", "Al", "Al", "Al", "Al", "Al", "Al", "Al", "Al", "Al", "Al", "Al", "Al", "Al", "Al", "Al", "Al", "Al", "Al", "Al", "Al", "Al", "Al", "Al", "Al", "Al", "Al", "Al", "Al", "Al", "Al", "Al", "Al", "Al", "Al", "Al", "Al", "Al", "Al", "Al", "Al", "Al", "Al", "Al", "Al", "Al", "Al", "Al", "Al", "Al", "Al", "Al", "Al", "Al"], "cell": [[11.9796, 0.0, 0.0], [0.0, 11.9796, 0.0], [0.0, 0.0, 11.9796]], "positions": [[0.001141, 0.002503, 0.005775], [0.001141, 2.008376, 2.011648], [2.007014, 0.002503, 2.011648], [2.007014, 2.008376, 0.005775], [0.001141, 0.002503, 3.997948], [0.001141, 1.999136, 5.995575], [1.997774, 0.002503, 5.995575], [1.996101, 1.997463, 3.994921], [0.001141, 0.002503, 7.993202], [0.001141, 2.008376, 9.979502], [2.007014, 0.002503, 9.979502], [1.996101, 1.997463, 7.996229], [0.001141, 3.994676, 0.005775], [0.001141, 5.992303, 2.002408], [1.996101, 3.991649, 2.000735], [1.997774, 5.992303, 0.005775], [0.001141, 4.00283, 4.006102], [0.001141, 5.992303, 5.995575], [2.000949, 3.996154, 5.995575], [2.000949, 5.992303, 3.999426], [0.001141, 4.00283, 7.985048], [0.001141, 5.992303, 9.988742], [1.996101, 3.991649, 9.990415], [2.000949, 5.992303, 7.991724], [0.001141, 7.98993, 0.005775], [0.001141, 9.97623, 2.011648], [1.996101, 7.992957, 2.000735], [2.007014, 9.97623, 0.005775], [0.001141, 7.981776, 4.006102], [0.001141, 9.98547, 5.995575], [2.000949, 7.988452, 5.995575], [1.996101, 9.987143, 3.994921], [0.001141, 7.981776, 7.985048], [0.001141, 9.97623, 9.979502], [1.996101, 7.992957, 9.990415], [1.996101, 9.987143, 7.996229], [3.993314, 0.002503, 0.005775], [3.990288, 1.997463, 2.000735], [5.990941, 0.002503, 2.002408], [5.990941, 1.999136, 0.005775], [4.001468, 0.002503, 4.006102], [3.994792, 2.00231, 5.995575], [5.990941, 0.002503, 5.995575], [5.990941, 2.00231, 3.999426], [4.001468, 0.002503, 7.985048], [3.990288, 1.997463, 9.990415], [5.990941, 0.002503, 9.988742], [5.990941, 2.00231, 7.991724], [4.001468, 4.00283, 0.005775], [3.994792, 5.992303, 2.005582], [5.990941, 3.996154, 2.005582], [5.990941, 5.992303, 0.005775], [3.993452, 3.994814, 3.998086], [3.996448, 5.992303, 5.995575], [5.990941, 3.99781, 5.995575], [5.990941, 5.992303, 4.001082], [3.993452, 3.994814, 7.993064], [3.994792, 5.992303, 9.985568], [5.990941, 3.996154, 9.985568], [5.990941, 5.992303, 7.990068], [4.001468, 7.981776, 0.005775], [3.990288, 9.987143, 2.000735], [5.990941, 7.988452, 2.005582], [5.990941, 9.98547, 0.005775], [3.993452, 7.989792, 3.998086], [3.994792, 9.982296, 5.995575], [5.990941, 7.986796, 5.995575], [5.990941, 9.982296, 3.999426], [3.993452, 7.989792, 7.993064], [3.990288, 9.987143, 9.990415], [5.990941, 7.988452, 9.985568], [5.990941, 9.982296, 7.991724], [7.988568, 0.002503, 0.005775], [7.991595, 1.997463, 2.000735], [9.974869, 0.002503, 2.011648], [9.974869, 2.008376, 0.005775], [7.980415, 0.002503, 4.006102], [7.98709, 2.00231, 5.995575], [9.984108, 0.002503, 5.995575], [9.985781, 1.997463, 3.994921], [7.980415, 0.002503, 7.985048], [7.991595, 1.997463, 9.990415], [9.974869, 0.002503, 9.979502], [9.985781, 1.997463, 7.996229], [7.980415, 4.00283, 0.005775], [7.98709, 5.992303, 2.005582], [9.985781, 3.991649, 2.000735], [9.984108, 5.992303, 0.005775], [7.988431, 3.994814, 3.998086], [7.985434, 5.992303, 5.995575], [9.980934, 3.996154, 5.995575], [9.980934, 5.992303, 3.999426], [7.988431, 3.994814, 7.993064], [7.98709, 5.992303, 9.985568], [9.985781, 3.991649, 9.990415], [9.980934, 5.992303, 7.991724], [7.980415, 7.981776, 0.005775], [7.991595, 9.987143, 2.000735], [9.985781, 7.992957, 2.000735], [9.974869, 9.97623, 0.005775], [7.988431, 7.989792, 3.998086], [7.98709, 9.982296, 5.995575], [9.980934, 7.988452, 5.995575], [9.985781, 9.987143, 3.994921], [7.988431, 7.989792, 7.993064], [7.991595, 9.987143, 9.990415], [9.985781, 7.992957, 9.990415], [9.985781, 9.987143, 7.996229]]}, "relaxed_by_dft_angstrom": {"symbols": ["Au", "Al", "Al", "Al", "Al", "Al", "Al", "Al", "Al", "Al", "Al", "Al", "Al", "Al", "Al", "Al", "Al", "Al", "Al", "Al", "Al", "Al", "Al", "Al", "Al", "Al", "Al", "Al", "Al", "Al", "Al", "Al", "Al", "Al", "Al", "Al", "Al", "Al", "Al", "Al", "Al", "Al", "Al", "Al", "Al", "Al", "Al", "Al", "Al", "Al", "Al", "Al", "Al", "Al", "Al", "Al", "Al", "Al", "Al", "Al", "Al", "Al", "Al", "Al", "Al", "Al", "Al", "Al", "Al", "Al", "Al", "Al", "Al", "Al", "Al", "Al", "Al", "Al", "Al", "Al", "Al", "Al", "Al", "Al", "Al", "Al", "Al", "Al", "Al", "Al", "Al", "Al", "Al", "Al", "Al", "Al", "Al", "Al", "Al", "Al", "Al", "Al", "Al", "Al", "Al", "Al", "Al", "Al"], "cell": [[11.9796, 0.0, 0.0], [0.0, 11.9796, 0.0], [0.0, 0.0, 11.9796]], "positions": [[0.001141, 0.002503, 0.005775], [0.001141, 2.005551, 2.008823], [2.004189, 0.002503, 2.008823], [2.004189, 2.005551, 0.005775], [0.001141, 0.002503, 4.014267], [0.001141, 2.003345, 5.995575], [2.001983, 0.002503, 5.995575], [1.996125, 1.997487, 3.995908], [0.001141, 0.002503, 7.976883], [0.001141, 2.005551, 9.982327], [2.004189, 0.002503, 9.982327], [1.996125, 1.997487, 7.995242], [0.001141, 4.010995, 0.005775], [0.001141, 5.992303, 2.006617], [1.996125, 3.992636, 2.000759], [2.001983, 5.992303, 0.005775], [0.001141, 4.001278, 4.00455], [0.001141, 5.992303, 5.995575], [2.002159, 3.997627, 5.995575], [2.002159, 5.992303, 4.000899], [0.001141, 4.001278, 7.9866], [0.001141, 5.992303, 9.984533], [1.996125, 3.992636, 9.990391], [2.002159, 5.992303, 7.990251], [0.001141, 7.973611, 0.005775], [0.001141, 9.979055, 2.008823], [1.996125, 7.99197, 2.000759], [2.004189, 9.979055, 0.005775], [0.001141, 7.983328, 4.00455], [0.001141, 9.981261, 5.995575], [2.002159, 7.986979, 5.995575], [1.996125, 9.987119, 3.995908], [0.001141, 7.983328, 7.9866], [0.001141, 9.979055, 9.982327], [1.996125, 7.99197, 9.990391], [1.996125, 9.987119, 7.995242], [4.009633, 0.002503, 0.005775], [3.991274, 1.997487, 2.000759], [5.990941, 0.002503, 2.006617], [5.990941, 2.003345, 0.005775], [3.999916, 0.002503, 4.00455], [3.996265, 2.003521, 5.995575], [5.990941, 0.002503, 5.995575], [5.990941, 2.003521, 4.000899], [3.999916, 0.002503, 7.9866], [3.991274, 1.997487, 9.990391], [5.990941, 0.002503, 9.984533], [5.990941, 2.003521, 7.990251], [3.999916, 4.001278, 0.005775], [3.996265, 5.992303, 2.006793], [5.990941, 3.997627, 2.006793], [5.990941, 5.992303, 0.005775], [3.992994, 3.994356, 3.997628], [3.99941, 5.992303, 5.995575], [5.990941, 4.000772, 5.995575], [5.990941, 5.992303, 4.004044], [3.992994, 3.994356, 7.993522], [3.996265, 5.992303, 9.984357], [5.990941, 3.997627, 9.984357], [5.990941, 5.992303, 7.987106], [3.999916, 7.983328, 0.005775], [3.991274, 9.987119, 2.000759], [5.990941, 7.986979, 2.006793], [5.990941, 9.981261, 0.005775], [3.992994, 7.99025, 3.997628], [3.996265, 9.981085, 5.995575], [5.990941, 7.983834, 5.995575], [5.990941, 9.981085, 4.000899], [3.992994, 7.99025, 7.993522], [3.991274, 9.987119, 9.990391], [5.990941, 7.986979, 9.984357], [5.990941, 9.981085, 7.990251], [7.972249, 0.002503, 0.005775], [7.990608, 1.997487, 2.000759], [9.977693, 0.002503, 2.008823], [9.977693, 2.005551, 0.005775], [7.981966, 0.002503, 4.00455], [7.985617, 2.003521, 5.995575], [9.979899, 0.002503, 5.995575], [9.985758, 1.997487, 3.995908], [7.981966, 0.002503, 7.9866], [7.990608, 1.997487, 9.990391], [9.977693, 0.002503, 9.982327], [9.985758, 1.997487, 7.995242], [7.981966, 4.001278, 0.005775], [7.985617, 5.992303, 2.006793], [9.985758, 3.992636, 2.000759], [9.979899, 5.992303, 0.005775], [7.988888, 3.994356, 3.997628], [7.982472, 5.992303, 5.995575], [9.979723, 3.997627, 5.995575], [9.979723, 5.992303, 4.000899], [7.988888, 3.994356, 7.993522], [7.985617, 5.992303, 9.984357], [9.985758, 3.992636, 9.990391], [9.979723, 5.992303, 7.990251], [7.981966, 7.983328, 0.005775], [7.990608, 9.987119, 2.000759], [9.985758, 7.99197, 2.000759], [9.977693, 9.979055, 0.005775], [7.988888, 7.99025, 3.997628], [7.985617, 9.981085, 5.995575], [9.979723, 7.986979, 5.995575], [9.985758, 9.987119, 3.995908], [7.988888, 7.99025, 7.993522], [7.990608, 9.987119, 9.990391], [9.985758, 7.99197, 9.990391], [9.985758, 9.987119, 7.995242]]}}, {"cell": "clean Σ5(210) tilt boundary", "dft_version": "0.2.0", "k_mesh": [6, 6, 3], "energy_eV": -47550.19484533505, "stress_GPa": [[1.1474, -0.0081, -0.0305], [-0.0081, 1.0438, -0.0202], [-0.0305, -0.0202, -0.1638]], "total_site_moment_bohr_magnetons": 0.0, "start_made_by": "relaxation in the learned potential PET-OMat", "start_angstrom": {"symbols": ["Al", "Al", "Al", "Al", "Al", "Al", "Al", "Al", "Al", "Al", "Al", "Al", "Al", "Al", "Al", "Al", "Al", "Al", "Al", "Al", "Al", "Al", "Al", "Al", "Al", "Al", "Al", "Al", "Al", "Al", "Al", "Al", "Al", "Al", "Al", "Al", "Al", "Al", "Al", "Al", "Al", "Al", "Al", "Al", "Al", "Al", "Al", "Al", "Al", "Al", "Al", "Al", "Al", "Al", "Al", "Al", "Al", "Al", "Al", "Al", "Al", "Al", "Al", "Al", "Al", "Al", "Al", "Al", "Al", "Al", "Al", "Al", "Al", "Al", "Al", "Al", "Al", "Al", "Al", "Al", "Al", "Al", "Al", "Al", "Al", "Al", "Al", "Al"], "cell": [[7.9864, 0.0, 0.0], [0.0, 8.929067, 0.0], [1.963323, -0.967316, 20.647925]], "positions": [[3.969121, 7.983656, 16.327994], [3.970422, 5.319845, 17.03033], [1.972177, 7.093885, 17.963649], [1.97211, 4.444408, 18.904418], [3.968736, 6.201106, 19.753597], [9.958331, -0.945847, 20.659217], [2.005004, 1.803582, 0.916911], [4.00163, 3.560279, 1.76609], [4.001562, 0.910802, 2.706859], [2.003317, 2.684842, 3.640178], [2.004619, 0.021032, 4.342514], [1.979569, 6.159783, 15.052795], [3.98274, 8.010216, 13.777139], [1.985715, 0.882248, 13.066823], [1.986866, 7.1207, 12.142896], [3.984285, 0.014464, 11.191094], [7.97837, 6.23461, 10.335254], [1.989455, 7.990224, 9.479414], [3.986874, 0.883988, 8.527612], [3.988024, 7.122439, 7.603685], [1.990999, -0.005528, 6.893369], [3.99417, 1.844905, 5.617713], [5.965721, 3.519122, 16.327994], [5.967022, 0.855312, 17.03033], [3.968777, 2.629352, 17.963649], [3.96871, -0.020125, 18.904418], [5.965336, 1.736572, 19.753597], [3.968531, 3.518686, 20.659217], [4.001604, 6.268115, 0.916911], [5.99823, 8.024813, 1.76609], [5.998162, 5.375336, 2.706859], [3.999917, 7.149376, 3.640178], [4.001219, 4.485565, 4.342514], [3.976169, 1.695249, 15.052795], [5.97934, 3.545683, 13.777139], [3.982315, 5.346782, 13.066823], [3.983466, 2.656167, 12.142896], [5.980885, 4.478997, 11.191094], [1.98857, 1.770077, 10.335254], [3.986055, 3.52569, 9.479414], [5.983474, 5.348521, 8.527612], [5.984624, 2.657906, 7.603685], [3.987599, 4.459005, 6.893369], [5.99077, 6.309438, 5.617713], [7.962321, 7.983656, 16.327994], [7.963622, 5.319845, 17.03033], [5.965377, 7.093885, 17.963649], [5.96531, 4.444408, 18.904418], [7.961936, 6.201106, 19.753597], [5.965131, -0.945847, 20.659217], [5.998204, 1.803582, 0.916911], [7.99483, 3.560279, 1.76609], [7.994762, 0.910802, 2.706859], [5.996517, 2.684842, 3.640178], [5.997819, 0.021032, 4.342514], [5.972769, 6.159783, 15.052795], [7.97594, 8.010216, 13.777139], [5.978915, 0.882248, 13.066823], [5.980066, 7.1207, 12.142896], [7.977485, 0.014464, 11.191094], [3.98517, 6.23461, 10.335254], [5.982655, 7.990224, 9.479414], [7.980074, 0.883988, 8.527612], [7.981224, 7.122439, 7.603685], [5.984199, -0.005528, 6.893369], [7.98737, 1.844905, 5.617713], [1.972521, 3.519122, 16.327994], [1.973822, 0.855312, 17.03033], [7.961977, 2.629352, 17.963649], [7.96191, -0.020125, 18.904418], [1.972136, 1.736572, 19.753597], [7.961731, 3.518686, 20.659217], [7.994804, 6.268115, 0.916911], [2.00503, 8.024813, 1.76609], [2.004962, 5.375336, 2.706859], [7.993117, 7.149376, 3.640178], [7.994419, 4.485565, 4.342514], [7.969369, 1.695249, 15.052795], [1.98614, 3.545683, 13.777139], [7.975515, 5.346782, 13.066823], [7.976666, 2.656167, 12.142896], [1.987685, 4.478997, 11.191094], [5.98177, 1.770077, 10.335254], [7.979255, 3.52569, 9.479414], [1.990274, 5.348521, 8.527612], [1.991424, 2.657906, 7.603685], [7.980799, 4.459005, 6.893369], [1.99757, 6.309438, 5.617713]]}, "relaxed_by_dft_angstrom": {"symbols": ["Al", "Al", "Al", "Al", "Al", "Al", "Al", "Al", "Al", "Al", "Al", "Al", "Al", "Al", "Al", "Al", "Al", "Al", "Al", "Al", "Al", "Al", "Al", "Al", "Al", "Al", "Al", "Al", "Al", "Al", "Al", "Al", "Al", "Al", "Al", "Al", "Al", "Al", "Al", "Al", "Al", "Al", "Al", "Al", "Al", "Al", "Al", "Al", "Al", "Al", "Al", "Al", "Al", "Al", "Al", "Al", "Al", "Al", "Al", "Al", "Al", "Al", "Al", "Al", "Al", "Al", "Al", "Al", "Al", "Al", "Al", "Al", "Al", "Al", "Al", "Al", "Al", "Al", "Al", "Al", "Al", "Al", "Al", "Al", "Al", "Al", "Al", "Al"], "cell": [[7.9864, 0.0, 0.0], [0.0, 8.929067, 0.0], [1.963323, -0.967316, 20.647925]], "positions": [[3.97259, 7.97898, 16.325213], [3.972203, 5.308927, 17.015453], [1.974022, 7.07277, 17.953382], [1.972997, 4.421212, 18.898987], [3.969067, 6.188509, 19.753048], [9.958331, -0.945848, 20.659217], [2.004673, 1.816178, 0.91746], [4.000743, 3.583476, 1.771521], [3.999718, 0.931918, 2.717126], [2.001537, 2.695761, 3.655055], [2.00115, 0.025707, 4.345295], [1.978063, 6.17674, 15.056726], [3.980667, 8.007582, 13.782592], [1.9841, 0.87279, 13.089037], [1.985766, 7.104908, 12.143829], [3.983712, 0.001213, 11.19996], [7.97837, 6.234611, 10.335254], [1.990027, 8.003474, 9.470548], [3.987973, 0.89978, 8.526679], [3.98964, 7.131898, 7.581471], [1.993072, -0.002894, 6.887916], [3.995676, 1.827947, 5.613782], [5.96919, 3.514447, 16.325213], [5.968803, 0.844393, 17.015453], [3.970622, 2.608236, 17.953382], [3.969597, -0.043322, 18.898987], [5.965667, 1.723976, 19.753048], [3.968531, 3.518686, 20.659217], [4.001273, 6.280712, 0.91746], [5.997343, 8.04801, 1.771521], [5.996318, 5.396451, 2.717126], [3.998137, 7.160294, 3.655055], [3.99775, 4.490241, 4.345295], [3.974663, 1.712207, 15.056726], [5.977267, 3.543048, 13.782592], [3.9807, 5.337323, 13.089037], [3.982366, 2.640374, 12.143829], [5.980312, 4.465747, 11.19996], [1.98857, 1.770077, 10.335254], [3.986627, 3.538941, 9.470548], [5.984573, 5.364313, 8.526679], [5.98624, 2.667364, 7.581471], [3.989672, 4.461639, 6.887916], [5.992276, 6.292481, 5.613782], [7.96579, 7.97898, 16.325213], [7.965403, 5.308927, 17.015453], [5.967222, 7.07277, 17.953382], [5.966197, 4.421212, 18.898987], [7.962267, 6.188509, 19.753048], [5.965131, -0.945848, 20.659217], [5.997873, 1.816178, 0.91746], [7.993943, 3.583476, 1.771521], [7.992918, 0.931918, 2.717126], [5.994737, 2.695761, 3.655055], [5.99435, 0.025707, 4.345295], [5.971263, 6.17674, 15.056726], [7.973867, 8.007582, 13.782592], [5.9773, 0.87279, 13.089037], [5.978966, 7.104908, 12.143829], [7.976912, 0.001213, 11.19996], [3.98517, 6.234611, 10.335254], [5.983227, 8.003474, 9.470548], [7.981173, 0.89978, 8.526679], [7.98284, 7.131898, 7.581471], [5.986272, -0.002894, 6.887916], [7.988876, 1.827947, 5.613782], [1.97599, 3.514447, 16.325213], [1.975603, 0.844393, 17.015453], [7.963822, 2.608236, 17.953382], [7.962797, -0.043322, 18.898987], [1.972467, 1.723976, 19.753048], [7.961731, 3.518686, 20.659217], [7.994473, 6.280712, 0.91746], [2.004143, 8.04801, 1.771521], [2.003118, 5.396451, 2.717126], [7.991337, 7.160294, 3.655055], [7.99095, 4.490241, 4.345295], [7.967863, 1.712207, 15.056726], [1.984067, 3.543048, 13.782592], [7.9739, 5.337323, 13.089037], [7.975566, 2.640374, 12.143829], [1.987112, 4.465747, 11.19996], [5.98177, 1.770077, 10.335254], [7.979827, 3.538941, 9.470548], [1.991373, 5.364313, 8.526679], [1.99304, 2.667364, 7.581471], [7.982872, 4.461639, 6.887916], [1.999076, 6.292481, 5.613782]]}}, {"cell": "Σ5(210) tilt boundary with one Au", "site": "in place of one Al, 0.1 Å from site 1, with like sites only 2.54 Å apart, 10 neighbours at 2.52–3.04 Å and the next at 3.83", "energy_from_the_grain_eV": -0.527, "k_mesh": [6, 6, 3], "energy_eV": -60174.30732744017, "stress_GPa": [[1.1157, -0.0105, -0.0372], [-0.0105, 1.1301, -0.0922], [-0.0372, -0.0922, -0.0375]], "total_site_moment_bohr_magnetons": 0.0, "start_made_by": "relaxation in the learned potential PET-OMat", "start_angstrom": {"symbols": ["Al", "Al", "Al", "Al", "Al", "Al", "Al", "Al", "Al", "Al", "Al", "Al", "Au", "Al", "Al", "Al", "Al", "Al", "Al", "Al", "Al", "Al", "Al", "Al", "Al", "Al", "Al", "Al", "Al", "Al", "Al", "Al", "Al", "Al", "Al", "Al", "Al", "Al", "Al", "Al", "Al", "Al", "Al", "Al", "Al", "Al", "Al", "Al", "Al", "Al", "Al", "Al", "Al", "Al", "Al", "Al", "Al", "Al", "Al", "Al", "Al", "Al", "Al", "Al", "Al", "Al", "Al", "Al", "Al", "Al", "Al", "Al", "Al", "Al", "Al", "Al", "Al", "Al", "Al", "Al", "Al", "Al", "Al", "Al", "Al", "Al", "Al", "Al"], "cell": [[7.9864, 0.0, 0.0], [0.0, 8.929067, 0.0], [1.963323, -0.967316, 20.647925]], "positions": [[3.970666, 8.019089, 16.245935], [3.970184, 5.337655, 16.974961], [1.999346, 7.100465, 17.923634], [1.979463, 4.448405, 18.904352], [3.96919, 6.212391, 19.741356], [9.96118, -0.929581, 20.652053], [2.004587, 1.827155, 0.909077], [4.000177, 3.594977, 1.77496], [3.997974, 0.940839, 2.717576], [2.000578, 2.701944, 3.654108], [1.999522, 0.033307, 4.349347], [1.92091, 6.175034, 15.078029], [3.981631, 8.016792, 13.739231], [1.99949, 0.850915, 13.136934], [1.973397, 7.08203, 12.149934], [3.984348, -0.016177, 11.198791], [7.980363, 6.212315, 10.329285], [1.997362, 7.985902, 9.485354], [3.989073, 0.887792, 8.519143], [3.990432, 7.121222, 7.588774], [1.986151, -0.01508, 6.894958], [3.994182, 1.825325, 5.621713], [5.987287, 3.534042, 16.342589], [5.96192, 0.862725, 17.010074], [3.968551, 2.642644, 17.95826], [3.969202, -0.022081, 18.869583], [5.962135, 1.739106, 19.752455], [3.968335, 3.536575, 20.664599], [4.002396, 6.297253, 0.916891], [5.997145, 8.061983, 1.775231], [5.995311, 5.405773, 2.721038], [3.997277, 7.168022, 3.656675], [3.994812, 4.498032, 4.354283], [3.97373, 1.812033, 15.088419], [5.959125, 3.537941, 13.799816], [3.981616, 5.35201, 13.133385], [3.984081, 2.634116, 12.148484], [5.972344, 4.449691, 11.220681], [1.992789, 1.743052, 10.370185], [3.988891, 3.51115, 9.478555], [5.985778, 5.345594, 8.538615], [5.993651, 2.651134, 7.597625], [3.990149, 4.447555, 6.899478], [5.991387, 6.29147, 5.620996], [7.965428, 7.990165, 16.329992], [7.963063, 5.322934, 17.065755], [5.939964, 7.099758, 17.922946], [5.959462, 4.448145, 18.904916], [7.962352, 6.215846, 19.754342], [5.961888, -0.92972, 20.651609], [5.997414, 1.829619, 0.918554], [7.994425, 3.595105, 1.773614], [7.992042, 0.941184, 2.717846], [5.993142, 2.703706, 3.65823], [5.992008, 0.035003, 4.351607], [6.024482, 6.177881, 15.074871], [7.973206, 7.996846, 13.787934], [5.962838, 0.850559, 13.135265], [5.991804, 7.081725, 12.149563], [7.979557, -0.015615, 11.228614], [3.986773, 6.202255, 10.337936], [5.979735, 7.985926, 9.486806], [7.982742, 0.879226, 8.553466], [7.983744, 7.116708, 7.587556], [5.994642, -0.01564, 6.896628], [7.988834, 1.828146, 5.617693], [1.950991, 3.533997, 16.341757], [1.979982, 0.863229, 17.007771], [7.96259, 2.609979, 17.97126], [7.963161, -0.035782, 18.896405], [1.975486, 1.739118, 19.752615], [7.961622, 3.534525, 20.662147], [7.993215, 6.297329, 0.916802], [2.003922, 8.059973, 1.768738], [2.002509, 5.407325, 2.719768], [7.9901, 7.167885, 3.656766], [7.990017, 4.497829, 4.351602], [7.967065, 1.708045, 15.049303], [2.004707, 3.537699, 13.799495], [7.975406, 5.326789, 13.090796], [7.977365, 2.631003, 12.170774], [1.999843, 4.450139, 11.221261], [5.98113, 1.742435, 10.369923], [7.981737, 3.5172, 9.490344], [1.992711, 5.345473, 8.539153], [1.987906, 2.650901, 7.5986], [7.983824, 4.446902, 6.897844], [1.997537, 6.291004, 5.621126]]}, "relaxed_by_dft_angstrom": {"symbols": ["Al", "Al", "Al", "Al", "Al", "Al", "Al", "Al", "Al", "Al", "Al", "Al", "Au", "Al", "Al", "Al", "Al", "Al", "Al", "Al", "Al", "Al", "Al", "Al", "Al", "Al", "Al", "Al", "Al", "Al", "Al", "Al", "Al", "Al", "Al", "Al", "Al", "Al", "Al", "Al", "Al", "Al", "Al", "Al", "Al", "Al", "Al", "Al", "Al", "Al", "Al", "Al", "Al", "Al", "Al", "Al", "Al", "Al", "Al", "Al", "Al", "Al", "Al", "Al", "Al", "Al", "Al", "Al", "Al", "Al", "Al", "Al", "Al", "Al", "Al", "Al", "Al", "Al", "Al", "Al", "Al", "Al", "Al", "Al", "Al", "Al", "Al", "Al"], "cell": [[7.9864, 0.0, 0.0], [0.0, 8.929067, 0.0], [1.963323, -0.967316, 20.647925]], "positions": [[3.97059, 8.016249, 16.250935], [3.970914, 5.333017, 17.03078], [1.987135, 7.099757, 17.935415], [1.970631, 4.450609, 18.906839], [3.969021, 6.214114, 19.750673], [9.959106, -0.927995, 20.652833], [2.00343, 1.828118, 0.916665], [4.000543, 3.593683, 1.772751], [3.999526, 0.945632, 2.717156], [2.001236, 2.710459, 3.653365], [2.004313, 0.042573, 4.347811], [1.955589, 6.163548, 15.073249], [3.983686, 7.95069, 13.733161], [2.010586, 0.845339, 13.126701], [1.974995, 7.091445, 12.146722], [3.986116, -0.008104, 11.204288], [7.979008, 6.21913, 10.334833], [1.997953, 7.985286, 9.490219], [3.986225, 0.880907, 8.529415], [3.988545, 7.11252, 7.5861], [1.985051, -0.017345, 6.895908], [3.993902, 1.831297, 5.618702], [5.97408, 3.531566, 16.340584], [5.970547, 0.866726, 17.026341], [3.969346, 2.638554, 17.966877], [3.969414, -0.020677, 18.88242], [5.964386, 1.744083, 19.753028], [3.967461, 3.536829, 20.662185], [4.000516, 6.295512, 0.917025], [5.994616, 8.059204, 1.775203], [5.997026, 5.407379, 2.71674], [4.001154, 7.17447, 3.654313], [3.99908, 4.507635, 4.345681], [3.976649, 1.746795, 15.089161], [5.959861, 3.528443, 13.800455], [3.983169, 5.32769, 13.076041], [3.984905, 2.635043, 12.141534], [5.977614, 4.463901, 11.213468], [1.992477, 1.749659, 10.365912], [3.986168, 3.51767, 9.482315], [5.984293, 5.34021, 8.530644], [5.99271, 2.644961, 7.603441], [3.98752, 4.431843, 6.890596], [5.994697, 6.304862, 5.622612], [7.964068, 7.984277, 16.324995], [7.964065, 5.31765, 17.045759], [5.951293, 7.101571, 17.934693], [5.965974, 4.451405, 18.906332], [7.959898, 6.215114, 19.75291], [5.961625, -0.926798, 20.654084], [5.996167, 1.826713, 0.915764], [7.991935, 3.593998, 1.774407], [7.993896, 0.942898, 2.716248], [5.996929, 2.709239, 3.654349], [5.99485, 0.043974, 4.35197], [5.996227, 6.167581, 15.072377], [7.977711, 8.005645, 13.784655], [5.956038, 0.844895, 13.129123], [5.99519, 7.091782, 12.147594], [7.977794, -0.004996, 11.224047], [3.986112, 6.213394, 10.31572], [5.974885, 7.984625, 9.490853], [7.980983, 0.872899, 8.556163], [7.981876, 7.116855, 7.604096], [5.991234, -0.016455, 6.898894], [7.988101, 1.841835, 5.616861], [1.966953, 3.529558, 16.340135], [1.971628, 0.865821, 17.027588], [7.962242, 2.622567, 17.964633], [7.960996, -0.026114, 18.896096], [1.97148, 1.743438, 19.754855], [7.959865, 3.534211, 20.663171], [7.992065, 6.295491, 0.917613], [2.004259, 8.060028, 1.77084], [2.0031, 5.409784, 2.716138], [7.990045, 7.17473, 3.652689], [7.99384, 4.509599, 4.348352], [7.970823, 1.702008, 15.05138], [2.006175, 3.529901, 13.799474], [7.975427, 5.343817, 13.108829], [7.97727, 2.643833, 12.172488], [1.992073, 4.463709, 11.212483], [5.979192, 1.749787, 10.366009], [7.979856, 3.514683, 9.489907], [1.989758, 5.340477, 8.530207], [1.983946, 2.643752, 7.603511], [7.981738, 4.449675, 6.895205], [1.995118, 6.303148, 5.622821]]}}, {"cell": "Σ5(210) tilt boundary with one Au", "site": "in place of one Al, 0.2 Å from site 1, with like sites only 2.54 Å apart, 10 neighbours at 2.52–3.26 Å and the next at 3.80", "energy_from_the_grain_eV": -0.507, "k_mesh": [6, 6, 3], "energy_eV": -60174.28660579307, "stress_GPa": [[1.1642, -0.0033, -0.04], [-0.0033, 1.0778, 0.1679], [-0.04, 0.1679, 0.0266]], "total_site_moment_bohr_magnetons": 0.0, "start_made_by": "relaxation in the learned potential PET-OMat", "start_angstrom": {"symbols": ["Al", "Al", "Al", "Al", "Al", "Al", "Al", "Al", "Al", "Al", "Al", "Al", "Al", "Al", "Al", "Al", "Al", "Al", "Al", "Al", "Al", "Al", "Al", "Al", "Al", "Al", "Al", "Al", "Al", "Al", "Al", "Al", "Al", "Al", "Al", "Al", "Al", "Al", "Al", "Al", "Al", "Al", "Al", "Al", "Al", "Al", "Al", "Al", "Al", "Al", "Al", "Al", "Al", "Al", "Au", "Al", "Al", "Al", "Al", "Al", "Al", "Al", "Al", "Al", "Al", "Al", "Al", "Al", "Al", "Al", "Al", "Al", "Al", "Al", "Al", "Al", "Al", "Al", "Al", "Al", "Al", "Al", "Al", "Al", "Al", "Al", "Al", "Al"], "cell": [[7.9864, 0.0, 0.0], [0.0, 8.929067, 0.0], [1.963323, -0.967316, 20.647925]], "positions": [[3.96407, 8.010438, 16.324558], [3.965131, 5.344292, 17.023303], [1.969359, 7.116131, 17.962014], [1.97219, 4.475997, 18.913613], [3.963561, 6.248725, 19.775322], [9.94874, -0.88569, 20.67688], [1.998277, 1.890879, 0.898688], [3.995714, 3.66073, 1.786267], [3.963335, 1.005536, 2.697575], [1.995988, 2.729709, 3.662477], [1.992355, 0.053467, 4.3461], [1.976483, 6.1748, 15.058291], [3.992933, 7.971986, 13.778325], [1.991, 0.831833, 13.087875], [1.99457, 7.060403, 12.144284], [3.994499, -0.050429, 11.186568], [7.98585, 6.180714, 10.329565], [1.998382, 7.955116, 9.460993], [4.030119, 0.820128, 8.486625], [3.997398, 7.061775, 7.559883], [2.000549, -0.045374, 6.885569], [3.963189, 1.79224, 5.618358], [5.962141, 3.548433, 16.333213], [5.961581, 0.879799, 17.026358], [3.963034, 2.652682, 17.960912], [3.964302, 0.00153, 18.902721], [5.958304, 1.786151, 19.761408], [3.962969, 3.590207, 20.674194], [4.000481, 6.359564, 0.962324], [5.990753, 8.124612, 1.794749], [5.989879, 5.47569, 2.73845], [4.061005, 7.242919, 3.774081], [3.98919, 4.527283, 4.365952], [3.974851, 1.70783, 15.055311], [5.985933, 3.503158, 13.78802], [3.989802, 5.299297, 13.089929], [3.989598, 2.592118, 12.144136], [5.988272, 4.414197, 11.210886], [1.997235, 1.703424, 10.330335], [3.997944, 3.469218, 9.479304], [5.991686, 5.275742, 8.541436], [5.992726, 2.5811, 7.566817], [3.978518, 4.371201, 6.905948], [5.991426, 6.068892, 5.710224], [7.957919, 8.011745, 16.328409], [7.958668, 5.345454, 17.027494], [5.957378, 7.115433, 17.961375], [5.956209, 4.475815, 18.914205], [7.956987, 6.245626, 19.759383], [5.964215, -0.885875, 20.676394], [5.991667, 1.905483, 0.904714], [7.988691, 3.661793, 1.786379], [8.01214, 1.004824, 2.698627], [5.99021, 2.792541, 3.630099], [5.982611, 0.220619, 4.297157], [5.972341, 6.174037, 15.058323], [7.979242, 7.971186, 13.78068], [5.984902, 0.833563, 13.081023], [5.987899, 7.063308, 12.131237], [7.983305, -0.050994, 11.187352], [3.994532, 6.181054, 10.329821], [5.991681, 7.937967, 9.439401], [7.955126, 0.820795, 8.487058], [7.988081, 7.062593, 7.559819], [5.99337, -0.137542, 6.778896], [8.019533, 1.794625, 5.61813], [1.965806, 3.548786, 16.332099], [1.969577, 0.880167, 17.02628], [7.956757, 2.653769, 17.965497], [7.957979, 0.004214, 18.904913], [1.9681, 1.786063, 19.761598], [7.956584, 3.60111, 20.671108], [7.984912, 6.360429, 0.962983], [2.000012, 8.09838, 1.808771], [1.997217, 5.467535, 2.75688], [7.914429, 7.244037, 3.775319], [7.985934, 4.528769, 4.365157], [7.968247, 1.706995, 15.057217], [1.992522, 3.506562, 13.786272], [7.979153, 5.299022, 13.088924], [7.986176, 2.591963, 12.143424], [1.99611, 4.417035, 11.202934], [5.990361, 1.707573, 10.328438], [7.984749, 3.470035, 9.479562], [1.999166, 5.318955, 8.536673], [1.999034, 2.60757, 7.623712], [8.007272, 4.372628, 6.905413], [1.998369, 6.281188, 5.608415]]}, "relaxed_by_dft_angstrom": {"symbols": ["Al", "Al", "Al", "Al", "Al", "Al", "Al", "Al", "Al", "Al", "Al", "Al", "Al", "Al", "Al", "Al", "Al", "Al", "Al", "Al", "Al", "Al", "Al", "Al", "Al", "Al", "Al", "Al", "Al", "Al", "Al", "Al", "Al", "Al", "Al", "Al", "Al", "Al", "Al", "Al", "Al", "Al", "Al", "Al", "Al", "Al", "Al", "Al", "Al", "Al", "Al", "Al", "Al", "Al", "Au", "Al", "Al", "Al", "Al", "Al", "Al", "Al", "Al", "Al", "Al", "Al", "Al", "Al", "Al", "Al", "Al", "Al", "Al", "Al", "Al", "Al", "Al", "Al", "Al", "Al", "Al", "Al", "Al", "Al", "Al", "Al", "Al", "Al"], "cell": [[7.9864, 0.0, 0.0], [0.0, 8.929067, 0.0], [1.963323, -0.967316, 20.647925]], "positions": [[3.968655, 8.010833, 16.320428], [3.969056, 5.345522, 17.025658], [1.974965, 7.121196, 17.962527], [1.974809, 4.481506, 18.913262], [3.965958, 6.253154, 19.780602], [9.949445, -0.885107, 20.677523], [2.00113, 1.88055, 0.907692], [4.000283, 3.644523, 1.784499], [3.978775, 1.003766, 2.70369], [1.999609, 2.739519, 3.670262], [1.998593, 0.077492, 4.341682], [1.978077, 6.169258, 15.059637], [3.989745, 7.962767, 13.77688], [1.987705, 0.826983, 13.09219], [1.99027, 7.057678, 12.143696], [3.98942, -0.053974, 11.188865], [7.982618, 6.176968, 10.335124], [1.992934, 7.950435, 9.46336], [4.012892, 0.821799, 8.498296], [3.991002, 7.058413, 7.581713], [1.994932, -0.053283, 6.879642], [3.976275, 1.810312, 5.625028], [5.96457, 3.548939, 16.332552], [5.963246, 0.881791, 17.025822], [3.966746, 2.657096, 17.963074], [3.967318, 0.005367, 18.904089], [5.960087, 1.787787, 19.757537], [3.965358, 3.585154, 20.675484], [4.002187, 6.351638, 0.95563], [5.993948, 8.113523, 1.785774], [5.993494, 5.460257, 2.724887], [4.037651, 7.243768, 3.734245], [4.001124, 4.547348, 4.360211], [3.975422, 1.702678, 15.055657], [5.984191, 3.495889, 13.788522], [3.986726, 5.293345, 13.091265], [3.98603, 2.588294, 12.148513], [5.984393, 4.411297, 11.207646], [1.992522, 1.704055, 10.338899], [3.99163, 3.468228, 9.481637], [5.987545, 5.280791, 8.538427], [5.987929, 2.586624, 7.592275], [3.98193, 4.376701, 6.899873], [5.9902, 6.160264, 5.684164], [7.960991, 8.011372, 16.328993], [7.961985, 5.348111, 17.028395], [5.95881, 7.120862, 17.962837], [5.958384, 4.481178, 18.91407], [7.959533, 6.245915, 19.76177], [5.968098, -0.885332, 20.677077], [5.994384, 1.895006, 0.89784], [7.988546, 3.644674, 1.785152], [8.007135, 1.00402, 2.704936], [5.993297, 2.780531, 3.638517], [5.990781, 0.184444, 4.29305], [5.975029, 6.165547, 15.059158], [7.975146, 7.963208, 13.781918], [5.982926, 0.83062, 13.081663], [5.984494, 7.059147, 12.136326], [7.980347, -0.054652, 11.190586], [3.989089, 6.177238, 10.334582], [5.987131, 7.937934, 9.447176], [7.961825, 0.821758, 8.499752], [7.986399, 7.057965, 7.580491], [5.98882, -0.108864, 6.793425], [8.004577, 1.810063, 5.625009], [1.971404, 3.55133, 16.331684], [1.97453, 0.882151, 17.024828], [7.960032, 2.660895, 17.961734], [7.959398, 0.011114, 18.902103], [1.971872, 1.787551, 19.757275], [7.9592, 3.590014, 20.670642], [7.987264, 6.352191, 0.956724], [2.001324, 8.099147, 1.802076], [2.000817, 5.453133, 2.741532], [7.944948, 7.245177, 3.736149], [7.985065, 4.547979, 4.360255], [7.970189, 1.699926, 15.057125], [1.987128, 3.498825, 13.78615], [7.977069, 5.294757, 13.089874], [7.981989, 2.589034, 12.145179], [1.992076, 4.41455, 11.200934], [5.985889, 1.704811, 10.335254], [7.981267, 3.467989, 9.482286], [1.993616, 5.309752, 8.531984], [1.994291, 2.6035, 7.624647], [7.993569, 4.375055, 6.899305], [1.998435, 6.294519, 5.608505]]}}, {"cell": "Σ5(210) tilt boundary with one Au", "site": "interstitial, 9 neighbours at 2.52–2.86 Å and the next at 3.38", "energy_from_the_grain_eV": -0.475, "k_mesh": [6, 6, 3], "energy_eV": -60714.5982060178, "stress_GPa": [[0.4851, -0.0037, -0.0108], [-0.0037, 0.1791, -0.0528], [-0.0108, -0.0528, -1.3925]], "total_site_moment_bohr_magnetons": 0.0, "start_made_by": "relaxation in the learned potential PET-OMat", "start_angstrom": {"symbols": ["Al", "Al", "Al", "Al", "Al", "Al", "Al", "Al", "Al", "Al", "Al", "Al", "Al", "Al", "Al", "Al", "Al", "Al", "Al", "Al", "Al", "Al", "Al", "Al", "Al", "Al", "Al", "Al", "Al", "Al", "Al", "Al", "Al", "Al", "Al", "Al", "Al", "Al", "Al", "Al", "Al", "Al", "Al", "Al", "Al", "Al", "Al", "Al", "Al", "Al", "Al", "Al", "Al", "Al", "Al", "Al", "Al", "Al", "Al", "Al", "Al", "Al", "Al", "Al", "Al", "Al", "Al", "Al", "Al", "Al", "Al", "Al", "Al", "Al", "Al", "Al", "Al", "Al", "Al", "Al", "Al", "Al", "Al", "Al", "Al", "Al", "Al", "Al", "Au"], "cell": [[7.9864, 0.0, 0.0], [0.0, 8.929067, 0.0], [1.963323, -0.967316, 20.647925]], "positions": [[3.968548, 7.994053, 16.329576], [3.969273, 5.317562, 16.991076], [1.971017, 7.079671, 17.930465], [1.972544, 4.430812, 18.871212], [3.967534, 6.19698, 19.710256], [9.965981, -0.937057, 20.621453], [2.002447, 1.831621, 0.911912], [3.994503, 3.592087, 1.730098], [3.981822, 0.913367, 2.691389], [1.999574, 2.644976, 3.669187], [1.997737, -0.058982, 4.333192], [1.976467, 6.195077, 15.065558], [3.979065, 8.031947, 13.801073], [1.987689, 0.897226, 13.099198], [1.991344, 7.120667, 12.183474], [3.974509, 0.022257, 11.232524], [7.975476, 6.266937, 10.397767], [1.994766, 8.031373, 9.515422], [3.976676, 0.898268, 8.553198], [4.019078, 7.14194, 7.627484], [1.996967, -0.07102, 6.900458], [3.952815, 1.721131, 5.617038], [5.965512, 3.527455, 16.324563], [5.968772, 0.852861, 16.988444], [3.968791, 2.609259, 17.924834], [3.969103, -0.029528, 18.884559], [5.959861, 1.730874, 19.718089], [3.966479, 3.518121, 20.596007], [4.008002, 6.300235, 0.857273], [5.995812, 8.069383, 1.733382], [5.993162, 5.401676, 2.650723], [4.019281, 7.151496, 3.604873], [3.853092, 4.528384, 4.290824], [3.966471, 1.735998, 15.062972], [5.981105, 3.563084, 13.797172], [3.982599, 5.3552, 13.12821], [3.980968, 2.661144, 12.171448], [5.984376, 4.489119, 11.246877], [1.992567, 1.803708, 10.334648], [3.986051, 3.56502, 9.507991], [5.989286, 5.389723, 8.593385], [5.987737, 2.619041, 7.844212], [3.852889, 4.517615, 6.942198], [5.99101, 6.463511, 5.614802], [7.962614, 7.982793, 16.313951], [7.962801, 5.315669, 16.992917], [5.964711, 7.080758, 17.929371], [5.963442, 4.431288, 18.869837], [7.960145, 6.203299, 19.711557], [5.953743, -0.937384, 20.621399], [5.996112, 1.795685, 0.80131], [7.994935, 3.592217, 1.732051], [8.004532, 0.913963, 2.692644], [5.991537, 2.62972, 3.395565], [5.989609, 0.046465, 4.329909], [5.970027, 6.199032, 15.063568], [7.981427, 8.033552, 13.790588], [5.978228, 0.885329, 13.149802], [5.981325, 7.131005, 12.181097], [7.994628, 0.02347, 11.228216], [3.997038, 6.265957, 10.397434], [5.987538, 8.041885, 9.509438], [8.000278, 0.899984, 8.549904], [7.961302, 7.143155, 7.627873], [5.989275, 0.036079, 6.90578], [8.028688, 1.719366, 5.614746], [1.971261, 3.524805, 16.327495], [1.970663, 0.851469, 16.997798], [7.959888, 2.614028, 17.931834], [7.960204, -0.040262, 18.848551], [1.97442, 1.731636, 19.720666], [7.959842, 3.526842, 20.608987], [7.983652, 6.300888, 0.858127], [2.002048, 8.061834, 1.722903], [1.99882, 5.430564, 2.569913], [7.965675, 7.152728, 3.608782], [8.124077, 4.527956, 4.292431], [7.97338, 1.732805, 15.063169], [1.98648, 3.558502, 13.801159], [7.977615, 5.356115, 13.126352], [7.983966, 2.660414, 12.171312], [1.990653, 4.48236, 11.258172], [5.985102, 1.763192, 10.459342], [7.988249, 3.565224, 9.507505], [1.995925, 5.421239, 8.668741], [1.997565, 2.634269, 7.558928], [8.128804, 4.519276, 6.942422], [2.002691, 6.259092, 5.615102], [5.990016, 3.779541, 5.624076]]}, "relaxed_by_dft_angstrom": {"symbols": ["Al", "Al", "Al", "Al", "Al", "Al", "Al", "Al", "Al", "Al", "Al", "Al", "Al", "Al", "Al", "Al", "Al", "Al", "Al", "Al", "Al", "Al", "Al", "Al", "Al", "Al", "Al", "Al", "Al", "Al", "Al", "Al", "Al", "Al", "Al", "Al", "Al", "Al", "Al", "Al", "Al", "Al", "Al", "Al", "Al", "Al", "Al", "Al", "Al", "Al", "Al", "Al", "Al", "Al", "Al", "Al", "Al", "Al", "Al", "Al", "Al", "Al", "Al", "Al", "Al", "Al", "Al", "Al", "Al", "Al", "Al", "Al", "Al", "Al", "Al", "Al", "Al", "Al", "Al", "Al", "Al", "Al", "Al", "Al", "Al", "Al", "Al", "Al", "Au"], "cell": [[7.9864, 0.0, 0.0], [0.0, 8.929067, 0.0], [1.963323, -0.967316, 20.647925]], "positions": [[3.968141, 7.983245, 16.332122], [3.969563, 5.308442, 16.993657], [1.968588, 7.079295, 17.930719], [1.970357, 4.438667, 18.869144], [3.966435, 6.199232, 19.70781], [9.96038, -0.936242, 20.619992], [2.002772, 1.823747, 0.901997], [3.988542, 3.593055, 1.720311], [3.98531, 0.912669, 2.685355], [2.000515, 2.655377, 3.644423], [2.001387, -0.045915, 4.33153], [1.97867, 6.182237, 15.062116], [3.978969, 8.034135, 13.804692], [1.989349, 0.89714, 13.096737], [1.991792, 7.123359, 12.189174], [3.978769, 0.026773, 11.233643], [7.973477, 6.26434, 10.401368], [1.992398, 8.017748, 9.520861], [3.975363, 0.892298, 8.551124], [4.015999, 7.134816, 7.644239], [1.993622, -0.072459, 6.897847], [3.964217, 1.758756, 5.616819], [5.967869, 3.518746, 16.3201], [5.969228, 0.848513, 16.989548], [3.969358, 2.609988, 17.925527], [3.967072, -0.029337, 18.884514], [5.954099, 1.736066, 19.713183], [3.966728, 3.523176, 20.609702], [4.006526, 6.295181, 0.854172], [5.994229, 8.057938, 1.731639], [5.995279, 5.396402, 2.64538], [4.021762, 7.156548, 3.594927], [3.871948, 4.532365, 4.289231], [3.972718, 1.730403, 15.061679], [5.984302, 3.562424, 13.791012], [3.984564, 5.359802, 13.125591], [3.978247, 2.664257, 12.179226], [5.982591, 4.498637, 11.244177], [1.992374, 1.796569, 10.344873], [3.978347, 3.564622, 9.521857], [5.985201, 5.374838, 8.59431], [5.985017, 2.618796, 7.863681], [3.858216, 4.510581, 6.943192], [5.992211, 6.469788, 5.607585], [7.963832, 7.97679, 16.313725], [7.963761, 5.315073, 16.990942], [5.966936, 7.081127, 17.927493], [5.964043, 4.43972, 18.866249], [7.959365, 6.210336, 19.709325], [5.957417, -0.936398, 20.61771], [5.99392, 1.797262, 0.802644], [8.001294, 3.592791, 1.721908], [8.004805, 0.911585, 2.685056], [5.995201, 2.634741, 3.37487], [5.994347, 0.054024, 4.329338], [5.974945, 6.191514, 15.062122], [7.985057, 8.033892, 13.792797], [5.98071, 0.892349, 13.142742], [5.981597, 7.140146, 12.189737], [7.988567, 0.028927, 11.230158], [3.995588, 6.264158, 10.400735], [5.98409, 8.029443, 9.513839], [7.996127, 0.89368, 8.549912], [7.956818, 7.134219, 7.646885], [5.987619, 0.036513, 6.904054], [8.018628, 1.758259, 5.613983], [1.970727, 3.512157, 16.329082], [1.970757, 0.84617, 16.998364], [7.959738, 2.617034, 17.934894], [7.960582, -0.03125, 18.850405], [1.978688, 1.73616, 19.718141], [7.95827, 3.527612, 20.609414], [7.983667, 6.295668, 0.856058], [2.002216, 8.049261, 1.722905], [2.001588, 5.430069, 2.592155], [7.966296, 7.15632, 3.595159], [8.116577, 4.531433, 4.292038], [7.973543, 1.720244, 15.063587], [1.987752, 3.558326, 13.803629], [7.979143, 5.359866, 13.121316], [7.988599, 2.664502, 12.177473], [1.990956, 4.48912, 11.251051], [5.982654, 1.770774, 10.453735], [7.991347, 3.564647, 9.521872], [1.992744, 5.406428, 8.651473], [1.994212, 2.632801, 7.59216], [8.118387, 4.511604, 6.943576], [1.997084, 6.265214, 5.617153], [5.990993, 3.770746, 5.62057]]}}, {"cell": "clean Σ9(221) tilt boundary", "dft_version": "0.2.0", "k_mesh": [6, 6, 2], "energy_eV": -51873.95274300951, "stress_GPa": [[0.6653, -0.0, -0.0], [-0.0, 0.4298, -0.0756], [-0.0, -0.0756, -0.1205]], "total_site_moment_bohr_magnetons": 0.0, "start_made_by": "relaxation in the learned potential PET-OMat", "start_angstrom": {"symbols": ["Al", "Al", "Al", "Al", "Al", "Al", "Al", "Al", "Al", "Al", "Al", "Al", "Al", "Al", "Al", "Al", "Al", "Al", "Al", "Al", "Al", "Al", "Al", "Al", "Al", "Al", "Al", "Al", "Al", "Al", "Al", "Al", "Al", "Al", "Al", "Al", "Al", "Al", "Al", "Al", "Al", "Al", "Al", "Al", "Al", "Al", "Al", "Al", "Al", "Al", "Al", "Al", "Al", "Al", "Al", "Al", "Al", "Al", "Al", "Al", "Al", "Al", "Al", "Al", "Al", "Al", "Al", "Al", "Al", "Al", "Al", "Al", "Al", "Al", "Al", "Al", "Al", "Al", "Al", "Al", "Al", "Al", "Al", "Al", "Al", "Al", "Al", "Al", "Al", "Al", "Al", "Al", "Al", "Al", "Al", "Al"], "cell": [[8.470856, 0.0, 0.0], [0.0, 8.470856, 0.0], [-0.0, -1.976533, 22.169873]], "positions": [[0.696981, 6.234235, 17.330133], [2.10879, 0.186205, 16.924385], [0.696981, 1.96728, 18.621892], [2.10879, 4.391044, 18.980704], [0.696981, -1.683618, 19.920353], [2.10879, 0.587889, 20.543976], [0.696981, 2.988031, 21.191383], [2.10879, 5.304702, 21.759375], [0.696981, 1.185464, 0.437215], [2.10879, 3.502134, 1.005208], [0.696981, 5.902277, 1.652615], [2.10879, 8.173784, 2.276238], [0.696981, 2.099122, 3.215887], [2.10879, 4.522885, 3.574698], [0.696981, 6.30396, 5.272205], [2.10879, 0.255931, 4.866457], [0.696981, 2.575184, 16.034259], [2.10879, 4.859469, 15.412936], [0.696981, -1.197228, 14.764753], [2.10879, 1.113983, 14.130154], [0.696981, 3.473735, 13.374828], [2.10879, 5.840253, 12.779496], [0.696981, -0.286709, 12.099228], [2.10879, 2.048191, 11.437266], [0.696981, 4.441974, 10.759324], [2.10879, 6.776875, 10.097363], [0.696981, 0.649913, 9.417095], [2.10879, 3.016431, 8.821762], [0.696981, 5.376183, 8.066436], [2.10879, 7.687393, 7.431838], [0.696981, 1.630697, 6.783655], [2.10879, 3.914982, 6.162332], [3.5206, 6.234235, 17.330133], [4.932409, 0.186205, 16.924385], [3.5206, 1.96728, 18.621892], [4.932409, 4.391044, 18.980704], [3.5206, -1.683618, 19.920353], [4.932409, 0.587889, 20.543976], [3.5206, 2.988031, 21.191383], [4.932409, 5.304702, 21.759375], [3.5206, 1.185464, 0.437215], [4.932409, 3.502134, 1.005208], [3.5206, 5.902277, 1.652615], [4.932409, 8.173784, 2.276238], [3.5206, 2.099122, 3.215887], [4.932409, 4.522885, 3.574698], [3.5206, 6.30396, 5.272205], [4.932409, 0.255931, 4.866457], [3.5206, 2.575184, 16.034259], [4.932409, 4.859469, 15.412936], [3.5206, -1.197228, 14.764753], [4.932409, 1.113983, 14.130154], [3.5206, 3.473735, 13.374828], [4.932409, 5.840253, 12.779496], [3.5206, -0.286709, 12.099228], [4.932409, 2.048191, 11.437266], [3.5206, 4.441974, 10.759324], [4.932409, 6.776875, 10.097363], [3.5206, 0.649913, 9.417095], [4.932409, 3.016431, 8.821762], [3.5206, 5.376183, 8.066436], [4.932409, 7.687393, 7.431838], [3.5206, 1.630697, 6.783655], [4.932409, 3.914982, 6.162332], [6.344218, 6.234235, 17.330133], [7.756028, 0.186205, 16.924385], [6.344218, 1.96728, 18.621892], [7.756028, 4.391044, 18.980704], [6.344218, -1.683618, 19.920353], [7.756028, 0.587889, 20.543976], [6.344218, 2.988031, 21.191383], [7.756028, 5.304702, 21.759375], [6.344218, 1.185464, 0.437215], [7.756028, 3.502134, 1.005208], [6.344218, 5.902277, 1.652615], [7.756028, 8.173784, 2.276238], [6.344218, 2.099122, 3.215887], [7.756028, 4.522885, 3.574698], [6.344218, 6.30396, 5.272205], [7.756028, 0.255931, 4.866457], [6.344218, 2.575184, 16.034259], [7.756028, 4.859469, 15.412936], [6.344218, -1.197228, 14.764753], [7.756028, 1.113983, 14.130154], [6.344218, 3.473735, 13.374828], [7.756028, 5.840253, 12.779496], [6.344218, -0.286709, 12.099228], [7.756028, 2.048191, 11.437266], [6.344218, 4.441974, 10.759324], [7.756028, 6.776875, 10.097363], [6.344218, 0.649913, 9.417095], [7.756028, 3.016431, 8.821762], [6.344218, 5.376183, 8.066436], [7.756028, 7.687393, 7.431838], [6.344218, 1.630697, 6.783655], [7.756028, 3.914982, 6.162332]]}, "relaxed_by_dft_angstrom": {"symbols": ["Al", "Al", "Al", "Al", "Al", "Al", "Al", "Al", "Al", "Al", "Al", "Al", "Al", "Al", "Al", "Al", "Al", "Al", "Al", "Al", "Al", "Al", "Al", "Al", "Al", "Al", "Al", "Al", "Al", "Al", "Al", "Al", "Al", "Al", "Al", "Al", "Al", "Al", "Al", "Al", "Al", "Al", "Al", "Al", "Al", "Al", "Al", "Al", "Al", "Al", "Al", "Al", "Al", "Al", "Al", "Al", "Al", "Al", "Al", "Al", "Al", "Al", "Al", "Al", "Al", "Al", "Al", "Al", "Al", "Al", "Al", "Al", "Al", "Al", "Al", "Al", "Al", "Al", "Al", "Al", "Al", "Al", "Al", "Al", "Al", "Al", "Al", "Al", "Al", "Al", "Al", "Al", "Al", "Al", "Al", "Al"], "cell": [[8.470856, 0.0, 0.0], [0.0, 8.470856, 0.0], [0.0, -1.976533, 22.169873]], "positions": [[0.696981, 6.229001, 17.336479], [2.10879, 0.177222, 16.872557], [0.696981, 1.940327, 18.605692], [2.10879, 4.371226, 19.00581], [0.696981, -1.684727, 19.921226], [2.10879, 0.599334, 20.554629], [0.696981, 2.985345, 21.175423], [2.10879, 5.308832, 21.767718], [0.696981, 1.181334, 0.428872], [2.10879, 3.50482, 1.021167], [0.696981, 5.890831, 1.641961], [2.10879, 8.174893, 2.275364], [0.696981, 2.118939, 3.190781], [2.10879, 4.549839, 3.590899], [0.696981, 6.312944, 5.324033], [2.10879, 0.261165, 4.860111], [0.696981, 2.576846, 16.02574], [2.10879, 4.871409, 15.406802], [0.696981, -1.206397, 14.759712], [2.10879, 1.113511, 14.11714], [0.696981, 3.477314, 13.383515], [2.10879, 5.834682, 12.773413], [0.696981, -0.284554, 12.097152], [2.10879, 2.055143, 11.438552], [0.696981, 4.435023, 10.758039], [2.10879, 6.774719, 10.099438], [0.696981, 0.655483, 9.423177], [2.10879, 3.012851, 8.813076], [0.696981, 5.376655, 8.079451], [2.10879, 7.696562, 7.436878], [0.696981, 1.618757, 6.789789], [2.10879, 3.913319, 6.170851], [3.5206, 6.229001, 17.336479], [4.932409, 0.177222, 16.872557], [3.5206, 1.940327, 18.605692], [4.932409, 4.371226, 19.00581], [3.5206, -1.684727, 19.921226], [4.932409, 0.599334, 20.554629], [3.5206, 2.985345, 21.175423], [4.932409, 5.308832, 21.767718], [3.5206, 1.181334, 0.428872], [4.932409, 3.50482, 1.021167], [3.5206, 5.890831, 1.641961], [4.932409, 8.174893, 2.275364], [3.5206, 2.118939, 3.190781], [4.932409, 4.549839, 3.590899], [3.5206, 6.312944, 5.324033], [4.932409, 0.261165, 4.860111], [3.5206, 2.576846, 16.02574], [4.932409, 4.871409, 15.406802], [3.5206, -1.206397, 14.759712], [4.932409, 1.113511, 14.11714], [3.5206, 3.477314, 13.383515], [4.932409, 5.834682, 12.773413], [3.5206, -0.284554, 12.097152], [4.932409, 2.055143, 11.438552], [3.5206, 4.435023, 10.758039], [4.932409, 6.774719, 10.099438], [3.5206, 0.655483, 9.423177], [4.932409, 3.012851, 8.813076], [3.5206, 5.376655, 8.079451], [4.932409, 7.696562, 7.436878], [3.5206, 1.618757, 6.789789], [4.932409, 3.913319, 6.170851], [6.344218, 6.229001, 17.336479], [7.756028, 0.177222, 16.872557], [6.344218, 1.940327, 18.605692], [7.756028, 4.371226, 19.00581], [6.344218, -1.684727, 19.921226], [7.756028, 0.599334, 20.554629], [6.344218, 2.985345, 21.175423], [7.756028, 5.308832, 21.767718], [6.344218, 1.181334, 0.428872], [7.756028, 3.50482, 1.021167], [6.344218, 5.890831, 1.641961], [7.756028, 8.174893, 2.275364], [6.344218, 2.118939, 3.190781], [7.756028, 4.549839, 3.590899], [6.344218, 6.312944, 5.324033], [7.756028, 0.261165, 4.860111], [6.344218, 2.576846, 16.02574], [7.756028, 4.871409, 15.406802], [6.344218, -1.206397, 14.759712], [7.756028, 1.113511, 14.11714], [6.344218, 3.477314, 13.383515], [7.756028, 5.834682, 12.773413], [6.344218, -0.284554, 12.097152], [7.756028, 2.055143, 11.438552], [6.344218, 4.435023, 10.758039], [7.756028, 6.774719, 10.099438], [6.344218, 0.655483, 9.423177], [7.756028, 3.012851, 8.813076], [6.344218, 5.376655, 8.079451], [7.756028, 7.696562, 7.436878], [6.344218, 1.618757, 6.789789], [7.756028, 3.913319, 6.170851]]}}, {"cell": "Σ9(221) tilt boundary with one Au", "site": "in place of one Al, with the grains slid, 10 neighbours at 2.59–2.86 Å and the next at 3.90", "energy_from_the_grain_eV": -0.491, "k_mesh": [6, 6, 2], "energy_eV": -64498.0298676825, "stress_GPa": [[0.7826, -0.0, -0.0], [-0.0, 0.4117, -0.1335], [-0.0, -0.1335, -0.004]], "total_site_moment_bohr_magnetons": 0.0, "start_made_by": "relaxation in the learned potential PET-OMat", "start_angstrom": {"symbols": ["Al", "Al", "Al", "Al", "Al", "Al", "Al", "Al", "Al", "Al", "Al", "Al", "Al", "Al", "Al", "Al", "Al", "Al", "Al", "Al", "Al", "Al", "Al", "Al", "Al", "Al", "Al", "Al", "Al", "Al", "Al", "Au", "Al", "Al", "Al", "Al", "Al", "Al", "Al", "Al", "Al", "Al", "Al", "Al", "Al", "Al", "Al", "Al", "Al", "Al", "Al", "Al", "Al", "Al", "Al", "Al", "Al", "Al", "Al", "Al", "Al", "Al", "Al", "Al", "Al", "Al", "Al", "Al", "Al", "Al", "Al", "Al", "Al", "Al", "Al", "Al", "Al", "Al", "Al", "Al", "Al", "Al", "Al", "Al", "Al", "Al", "Al", "Al", "Al", "Al", "Al", "Al", "Al", "Al", "Al", "Al"], "cell": [[8.470856, 0.0, 0.0], [0.0, 8.470856, 0.0], [0.0, -1.976533, 22.169873]], "positions": [[0.697466, 6.699487, 17.438492], [2.109732, 0.508224, 16.751398], [0.698669, 1.856028, 18.713924], [2.109732, 4.28595, 18.324103], [0.700525, -2.411552, 20.018809], [2.109732, 0.031815, 20.391814], [0.700166, 2.401747, 21.315963], [2.109732, 4.678296, 21.962753], [0.699924, 0.579659, 0.40794], [2.109732, 2.901833, 1.020327], [0.709432, 5.245231, 1.868123], [2.109732, 7.588271, 2.404487], [0.699435, 1.537337, 3.030029], [2.109732, 3.782422, 3.788804], [0.697675, 6.195525, 4.661479], [2.109732, 0.135347, 4.96692], [0.69808, 2.930592, 16.1423], [2.109732, 5.25913, 15.513129], [0.699026, -0.876422, 14.758106], [2.109732, 1.501286, 14.152017], [0.697454, 3.854082, 13.492483], [2.109732, 6.171516, 12.806447], [0.698029, 0.108793, 12.143437], [2.109732, 2.450239, 11.48969], [0.698796, 4.780331, 10.774035], [2.109732, 7.158578, 10.202402], [0.69368, 1.070077, 9.452554], [2.109732, 3.356238, 8.788039], [0.695262, 5.783757, 8.174725], [2.109732, 8.101749, 7.583091], [0.697952, 1.943779, 6.634383], [2.109732, 4.404991, 6.301179], [3.521997, 6.699487, 17.438492], [4.932662, 0.507998, 16.750688], [3.520794, 1.856028, 18.713924], [4.933075, 4.284748, 18.326371], [3.518938, -2.411552, 20.018809], [4.932719, 0.028699, 20.376614], [3.519298, 2.401747, 21.315963], [4.928068, 4.679194, 21.951953], [3.519539, 0.579659, 0.40794], [4.931452, 2.899041, 1.003001], [3.510031, 5.245231, 1.868123], [4.932852, 7.594049, 2.390404], [3.520028, 1.537337, 3.030029], [4.951555, 3.805216, 3.683031], [3.521788, 6.195525, 4.661479], [4.9336, 0.137304, 4.961298], [3.521383, 2.930592, 16.1423], [4.933323, 5.257653, 15.513754], [3.520437, -0.876422, 14.758106], [4.933379, 1.501449, 14.152015], [3.522009, 3.854082, 13.492483], [4.931961, 6.175142, 12.816157], [3.521434, 0.108793, 12.143437], [4.933171, 2.45636, 11.482023], [3.520667, 4.780331, 10.774035], [4.936147, 7.157558, 10.214501], [3.525783, 1.070077, 9.452554], [4.942076, 3.350352, 8.79404], [3.524202, 5.783757, 8.174725], [4.935193, 8.060027, 7.562515], [3.521511, 1.943779, 6.634383], [4.925505, 4.361046, 6.254869], [6.34516, 6.69947, 17.438286], [7.757657, 0.507998, 16.750688], [6.34516, 1.855508, 18.711512], [7.757245, 4.284748, 18.326371], [6.34516, -2.413382, 20.018543], [7.7576, 0.028699, 20.376614], [6.34516, 2.403246, 21.308998], [7.762251, 4.679194, 21.951953], [6.34516, 0.579933, 0.400935], [7.758867, 2.899041, 1.003001], [6.34516, 5.265118, 1.819431], [7.757467, 7.594049, 2.390404], [6.34516, 1.525321, 3.018962], [7.738764, 3.805216, 3.683031], [6.34516, 6.190188, 4.662684], [7.756719, 0.137304, 4.961298], [6.34516, 2.930375, 16.14329], [7.756996, 5.257653, 15.513754], [6.34516, -0.876354, 14.758551], [7.75694, 1.501449, 14.152015], [6.34516, 3.85354, 13.49239], [7.758358, 6.175142, 12.816157], [6.34516, 0.112777, 12.143498], [7.757148, 2.45636, 11.482023], [6.34516, 4.786245, 10.790276], [7.754172, 7.157558, 10.214501], [6.34516, 1.055494, 9.453592], [7.748243, 3.350352, 8.79404], [6.34516, 5.759927, 8.154227], [7.755126, 8.060027, 7.562515], [6.34516, 1.95027, 6.623354], [7.764814, 4.361046, 6.254869]]}, "relaxed_by_dft_angstrom": {"symbols": ["Al", "Al", "Al", "Al", "Al", "Al", "Al", "Al", "Al", "Al", "Al", "Al", "Al", "Al", "Al", "Al", "Al", "Al", "Al", "Al", "Al", "Al", "Al", "Al", "Al", "Al", "Al", "Al", "Al", "Al", "Al", "Au", "Al", "Al", "Al", "Al", "Al", "Al", "Al", "Al", "Al", "Al", "Al", "Al", "Al", "Al", "Al", "Al", "Al", "Al", "Al", "Al", "Al", "Al", "Al", "Al", "Al", "Al", "Al", "Al", "Al", "Al", "Al", "Al", "Al", "Al", "Al", "Al", "Al", "Al", "Al", "Al", "Al", "Al", "Al", "Al", "Al", "Al", "Al", "Al", "Al", "Al", "Al", "Al", "Al", "Al", "Al", "Al", "Al", "Al", "Al", "Al", "Al", "Al", "Al", "Al"], "cell": [[8.470856, 0.0, 0.0], [0.0, 8.470856, 0.0], [0.0, -1.976533, 22.169873]], "positions": [[0.69876, 6.702397, 17.423236], [2.109732, 0.527166, 16.800268], [0.699002, 1.876827, 18.733307], [2.109732, 4.295905, 18.255136], [0.701147, -2.433492, 20.000921], [2.109732, 0.002002, 20.405029], [0.701788, 2.406824, 21.325701], [2.109732, 4.687796, 21.961036], [0.700622, 0.578451, 0.404519], [2.109732, 2.903041, 1.005634], [0.706735, 5.261477, 1.855048], [2.109732, 7.594054, 2.423398], [0.699426, 1.514677, 3.048251], [2.109732, 3.776332, 3.75511], [0.700757, 6.216419, 4.594174], [2.109732, 0.169518, 4.990236], [0.697748, 2.922061, 16.147136], [2.109732, 5.247743, 15.504243], [0.699488, -0.862303, 14.771697], [2.109732, 1.497264, 14.160759], [0.6981, 3.850795, 13.482861], [2.109732, 6.18233, 12.815869], [0.698825, 0.095574, 12.143196], [2.109732, 2.439617, 11.489952], [0.700048, 4.789166, 10.790018], [2.109732, 7.1509, 10.191387], [0.697262, 1.061423, 9.462131], [2.109732, 3.369936, 8.801232], [0.697829, 5.765023, 8.166679], [2.109732, 8.087678, 7.582087], [0.697982, 1.968648, 6.687634], [2.109732, 4.41997, 6.267626], [3.520703, 6.702397, 17.423236], [4.932548, 0.525963, 16.799419], [3.520461, 1.876827, 18.733307], [4.931335, 4.294882, 18.255896], [3.518316, -2.433492, 20.000921], [4.931432, -0.002659, 20.393687], [3.517675, 2.406824, 21.325701], [4.929749, 4.687437, 21.948436], [3.518841, 0.578451, 0.404519], [4.933073, 2.89876, 0.985133], [3.512728, 5.261477, 1.855048], [4.932374, 7.594751, 2.410897], [3.520038, 1.514677, 3.048251], [4.952253, 3.783664, 3.653429], [3.518706, 6.216419, 4.594174], [4.934619, 0.168611, 4.984722], [3.521715, 2.922061, 16.147136], [4.933081, 5.245024, 15.504734], [3.519975, -0.862303, 14.771697], [4.931885, 1.49546, 14.162011], [3.521363, 3.850795, 13.482861], [4.931846, 6.188188, 12.824435], [3.520639, 0.095574, 12.143196], [4.932814, 2.439905, 11.487962], [3.519415, 4.789166, 10.790018], [4.933601, 7.150181, 10.199105], [3.522202, 1.061423, 9.462131], [4.943845, 3.357328, 8.826899], [3.521634, 5.765023, 8.166679], [4.930902, 8.043125, 7.564364], [3.521482, 1.968648, 6.687634], [4.919696, 4.361781, 6.238002], [6.34516, 6.702081, 17.420518], [7.757771, 0.525963, 16.799419], [6.34516, 1.877489, 18.73135], [7.758984, 4.294882, 18.255896], [6.34516, -2.437212, 20.000618], [7.758887, -0.002659, 20.393687], [6.34516, 2.407519, 21.31949], [7.76057, 4.687437, 21.948436], [6.34516, 0.576574, 0.395463], [7.757246, 2.89876, 0.985133], [6.34516, 5.275413, 1.815011], [7.757945, 7.594751, 2.410897], [6.34516, 1.497887, 3.024383], [7.738067, 3.783664, 3.653429], [6.34516, 6.202695, 4.591702], [7.755701, 0.168611, 4.984722], [6.34516, 2.920402, 16.150066], [7.757239, 5.245024, 15.504734], [6.34516, -0.86378, 14.770985], [7.758434, 1.49546, 14.162011], [6.34516, 3.851655, 13.482681], [7.758474, 6.188188, 12.824435], [6.34516, 0.09802, 12.141772], [7.757505, 2.439905, 11.487962], [6.34516, 4.797055, 10.802539], [7.756718, 7.150181, 10.199105], [6.34516, 1.037647, 9.464625], [7.746474, 3.357328, 8.826899], [6.34516, 5.745035, 8.145084], [7.759418, 8.043125, 7.564364], [6.34516, 1.969665, 6.688595], [7.770623, 4.361781, 6.238002]]}}, {"cell": "Σ9(221) tilt boundary with one Au", "site": "in place of one Al, 0.3 Å from site 2, with like sites only 2.82 Å apart, 10 neighbours at 2.60–3.08 Å and the next at 3.89", "energy_from_the_grain_eV": -0.357, "k_mesh": [6, 6, 2], "energy_eV": -64497.89410904037, "stress_GPa": [[0.7439, 0.0046, 0.0095], [0.0046, 0.504, 0.3536], [0.0095, 0.3536, 0.1044]], "total_site_moment_bohr_magnetons": 0.0, "start_made_by": "relaxation in the learned potential PET-OMat", "start_angstrom": {"symbols": ["Al", "Al", "Al", "Al", "Al", "Al", "Al", "Al", "Al", "Al", "Al", "Al", "Al", "Al", "Al", "Al", "Al", "Al", "Al", "Al", "Al", "Al", "Al", "Al", "Al", "Al", "Al", "Al", "Al", "Al", "Al", "Al", "Al", "Al", "Al", "Al", "Al", "Al", "Al", "Al", "Al", "Al", "Al", "Al", "Al", "Al", "Al", "Al", "Al", "Al", "Al", "Al", "Al", "Al", "Al", "Al", "Al", "Al", "Al", "Al", "Al", "Al", "Al", "Al", "Al", "Al", "Al", "Al", "Al", "Al", "Al", "Al", "Al", "Al", "Al", "Au", "Al", "Al", "Al", "Al", "Al", "Al", "Al", "Al", "Al", "Al", "Al", "Al", "Al", "Al", "Al", "Al", "Al", "Al", "Al", "Al"], "cell": [[8.470856, 0.0, 0.0], [0.0, 8.470856, 0.0], [0.0, -1.976533, 22.169873]], "positions": [[0.700869, 6.217187, 17.330166], [2.107269, 0.171518, 16.984813], [0.705827, 2.109352, 18.600992], [2.109732, 4.517876, 19.101451], [0.707546, -1.474666, 19.885465], [2.125676, 0.796013, 20.532027], [0.71179, 3.167617, 21.219075], [2.119484, 5.51546, 21.765266], [0.716359, 1.416991, 0.392413], [2.122337, 3.668862, 1.05985], [0.700673, 6.096412, 1.671885], [2.083254, 8.434086, 2.266626], [0.691616, 2.234056, 3.535776], [2.117987, 4.707145, 3.568066], [0.704597, 6.189642, 5.458454], [2.130035, 0.082369, 4.870044], [0.69391, 2.480367, 15.98283], [2.106727, 4.799735, 15.410073], [0.693512, -1.267075, 14.769776], [2.105518, 1.024626, 14.092697], [0.694181, 3.396596, 13.366184], [2.105695, 5.745018, 12.773712], [0.693632, -0.386249, 12.075145], [2.106252, 1.957384, 11.4182], [0.692903, 4.317382, 10.738141], [2.10685, 6.648781, 10.095432], [0.693017, 0.550934, 9.409909], [2.097199, 2.884325, 8.756818], [0.69552, 5.223956, 8.062201], [2.103789, 7.582365, 7.480916], [0.672984, 1.456996, 6.691502], [2.108705, 3.734982, 6.075014], [3.52166, 6.211283, 17.327643], [4.928301, 0.171336, 16.984465], [3.52738, 2.12476, 18.598246], [4.939678, 4.518064, 19.102482], [3.528838, -1.483017, 19.878305], [4.929544, 0.796104, 20.531161], [3.529319, 3.156414, 21.224346], [4.936346, 5.515812, 21.766853], [3.529934, 1.372198, 0.429039], [4.936846, 3.667707, 1.061472], [3.529353, 6.141122, 1.661099], [4.980205, 8.441876, 2.27139], [3.514529, 2.236917, 3.3756], [4.925926, 4.712129, 3.568302], [3.51867, 6.188111, 5.468056], [4.901166, 0.077761, 4.873837], [3.517641, 2.479024, 15.980255], [4.931153, 4.79999, 15.409875], [3.517444, -1.265695, 14.771862], [4.930611, 1.024705, 14.092522], [3.518398, 3.396143, 13.364367], [4.930329, 5.745006, 12.774079], [3.518098, -0.386954, 12.080929], [4.931115, 1.957436, 11.418151], [3.518365, 4.314152, 10.737832], [4.930838, 6.648518, 10.095866], [3.519052, 0.548599, 9.423535], [4.941143, 2.883544, 8.75547], [3.518994, 5.217881, 8.067212], [4.936777, 7.581767, 7.48191], [3.517249, 1.475197, 6.774846], [4.92907, 3.735437, 6.075422], [6.3426, 6.216963, 17.330394], [7.753259, 0.169457, 16.981078], [6.349237, 2.108647, 18.600427], [7.76029, 4.500933, 19.059022], [6.349953, -1.474911, 19.886576], [7.763409, 0.801324, 20.540117], [6.346078, 3.167707, 21.218197], [7.763576, 5.49883, 21.718614], [6.34199, 1.417456, 0.390366], [7.763199, 3.706003, 1.035097], [6.353473, 6.096742, 1.671829], [7.7634, 8.403906, 2.095588], [6.328044, 2.250596, 3.606691], [7.758887, 4.66514, 3.574001], [6.335434, 6.191036, 5.459709], [7.753552, -0.002072, 4.694676], [6.340986, 2.480583, 15.982358], [7.754307, 4.800999, 15.414936], [6.341789, -1.267332, 14.770405], [7.75314, 1.024089, 14.094556], [6.342265, 3.396903, 13.365682], [7.753394, 5.74579, 12.770782], [6.342936, -0.386404, 12.07569], [7.753973, 1.957856, 11.422821], [6.343288, 4.317304, 10.737386], [7.754413, 6.653022, 10.080394], [6.345558, 0.55048, 9.410357], [7.75442, 2.879901, 8.75808], [6.343391, 5.223296, 8.061462], [7.755974, 7.595286, 7.441055], [6.363995, 1.455807, 6.692094], [7.755407, 3.753357, 6.097302]]}, "relaxed_by_dft_angstrom": {"symbols": ["Al", "Al", "Al", "Al", "Al", "Al", "Al", "Al", "Al", "Al", "Al", "Al", "Al", "Al", "Al", "Al", "Al", "Al", "Al", "Al", "Al", "Al", "Al", "Al", "Al", "Al", "Al", "Al", "Al", "Al", "Al", "Al", "Al", "Al", "Al", "Al", "Al", "Al", "Al", "Al", "Al", "Al", "Al", "Al", "Al", "Al", "Al", "Al", "Al", "Al", "Al", "Al", "Al", "Al", "Al", "Al", "Al", "Al", "Al", "Al", "Al", "Al", "Al", "Al", "Al", "Al", "Al", "Al", "Al", "Al", "Al", "Al", "Al", "Al", "Al", "Au", "Al", "Al", "Al", "Al", "Al", "Al", "Al", "Al", "Al", "Al", "Al", "Al", "Al", "Al", "Al", "Al", "Al", "Al", "Al", "Al"], "cell": [[8.470856, 0.0, 0.0], [0.0, 8.470856, 0.0], [0.0, -1.976533, 22.169873]], "positions": [[0.695446, 6.191337, 17.333758], [2.107517, 0.147494, 16.944578], [0.703328, 2.085938, 18.603406], [2.113866, 4.508285, 19.098581], [0.708069, -1.48308, 19.88436], [2.117436, 0.791329, 20.558214], [0.705848, 3.169079, 21.228369], [2.127441, 5.511759, 21.759508], [0.709528, 1.400803, 0.396566], [2.109527, 3.660143, 1.073153], [0.694723, 6.129656, 1.669037], [2.087959, 8.442588, 2.271663], [0.697808, 2.247553, 3.562213], [2.114683, 4.711223, 3.553881], [0.700299, 6.180459, 5.415315], [2.130888, 0.082519, 4.882971], [0.6926, 2.496016, 15.986878], [2.106524, 4.805721, 15.398812], [0.696436, -1.26436, 14.771312], [2.105817, 1.027708, 14.105836], [0.695127, 3.390242, 13.362275], [2.108142, 5.746221, 12.767414], [0.69369, -0.381544, 12.086649], [2.105791, 1.952662, 11.417282], [0.692533, 4.322928, 10.738056], [2.104295, 6.655125, 10.09132], [0.690623, 0.546673, 9.404135], [2.098504, 2.887184, 8.762749], [0.690779, 5.229737, 8.054018], [2.104661, 7.575261, 7.469308], [0.678483, 1.473127, 6.702981], [2.105661, 3.744163, 6.063091], [3.521049, 6.19178, 17.333393], [4.933858, 0.1485, 16.945465], [3.525823, 2.091535, 18.611093], [4.937893, 4.508568, 19.098734], [3.528282, -1.474267, 19.873772], [4.936867, 0.79195, 20.557123], [3.526987, 3.145597, 21.237122], [4.927058, 5.511987, 21.75939], [3.528729, 1.373638, 0.431649], [4.948759, 3.657599, 1.076256], [3.52817, 6.144624, 1.661394], [4.977568, 8.450719, 2.273066], [3.521349, 2.247056, 3.380275], [4.928178, 4.716525, 3.554176], [3.517067, 6.176147, 5.43145], [4.899192, 0.074743, 4.883483], [3.518654, 2.494421, 15.993419], [4.931635, 4.803938, 15.397134], [3.519578, -1.264015, 14.773314], [4.932019, 1.027182, 14.105856], [3.518547, 3.387185, 13.363018], [4.929053, 5.746755, 12.767129], [3.518482, -0.382122, 12.089337], [4.93084, 1.953108, 11.417457], [3.518893, 4.319787, 10.737161], [4.932836, 6.655138, 10.091098], [3.518289, 0.543956, 9.417492], [4.938524, 2.886271, 8.761128], [3.518131, 5.221442, 8.063055], [4.93182, 7.575233, 7.469238], [3.518387, 1.489473, 6.769126], [4.929743, 3.745806, 6.06294], [6.345631, 6.191591, 17.332637], [7.756549, 0.145092, 16.934434], [6.349764, 2.085242, 18.603057], [7.760973, 4.498195, 19.083695], [6.348498, -1.48225, 19.883521], [7.763774, 0.791391, 20.552925], [6.34667, 3.169379, 21.227644], [7.762618, 5.51374, 21.747919], [6.347864, 1.4012, 0.392046], [7.762887, 3.702698, 1.032327], [6.358364, 6.129128, 1.668991], [7.762161, 8.451988, 2.150293], [6.332819, 2.262463, 3.650674], [7.757599, 4.664533, 3.550801], [6.338663, 6.182568, 5.416249], [7.75573, 0.015228, 4.745956], [6.344641, 2.495521, 15.986819], [7.754643, 4.808405, 15.397522], [6.342355, -1.264365, 14.770824], [7.754283, 1.028146, 14.102506], [6.342358, 3.390209, 13.362151], [7.753849, 5.748215, 12.76531], [6.343069, -0.380979, 12.086013], [7.753996, 1.95314, 11.417417], [6.344592, 4.322825, 10.737691], [7.753888, 6.658225, 10.08237], [6.34567, 0.546352, 9.4038], [7.753163, 2.884721, 8.754149], [6.345896, 5.229166, 8.052788], [7.753497, 7.587137, 7.436896], [6.357405, 1.472118, 6.698895], [7.754875, 3.756835, 6.073338]]}}, {"cell": "Σ9(221) tilt boundary with one Au", "site": "in place of one Al, with the grains slid, 11 neighbours at 2.71–2.89 Å and the next at 3.67", "energy_from_the_grain_eV": -0.123, "k_mesh": [6, 6, 2], "energy_eV": -64497.66132648766, "stress_GPa": [[0.766, -0.0, -0.0], [-0.0, 0.4505, -0.0223], [-0.0, -0.0223, -0.277]], "total_site_moment_bohr_magnetons": 0.0, "start_made_by": "relaxation in the learned potential PET-OMat", "start_angstrom": {"symbols": ["Al", "Al", "Al", "Al", "Al", "Al", "Al", "Al", "Al", "Al", "Al", "Al", "Al", "Al", "Al", "Al", "Al", "Al", "Al", "Al", "Al", "Al", "Al", "Al", "Al", "Al", "Al", "Al", "Al", "Al", "Al", "Al", "Al", "Al", "Al", "Al", "Al", "Al", "Al", "Al", "Al", "Al", "Al", "Al", "Al", "Al", "Au", "Al", "Al", "Al", "Al", "Al", "Al", "Al", "Al", "Al", "Al", "Al", "Al", "Al", "Al", "Al", "Al", "Al", "Al", "Al", "Al", "Al", "Al", "Al", "Al", "Al", "Al", "Al", "Al", "Al", "Al", "Al", "Al", "Al", "Al", "Al", "Al", "Al", "Al", "Al", "Al", "Al", "Al", "Al", "Al", "Al", "Al", "Al", "Al", "Al"], "cell": [[8.470856, 0.0, 0.0], [0.0, 8.470856, 0.0], [0.0, -1.976533, 22.169873]], "positions": [[0.697765, 6.348769, 17.247339], [2.109454, 0.294898, 17.570176], [0.69687, 2.690973, 18.516238], [2.108673, 4.964342, 19.190117], [0.695892, -1.088461, 19.813649], [2.10893, 1.248277, 20.384643], [0.695655, 3.606725, 21.215003], [2.105525, 5.935819, 21.799767], [0.698176, 1.834483, 0.259741], [2.111008, 4.110708, 0.914583], [0.697304, 6.497236, 1.841811], [2.11011, 8.933438, 2.19671], [0.703109, 2.249084, 3.882739], [2.121693, 4.695376, 3.500769], [0.694895, 5.971101, 5.498236], [2.110165, -0.23278, 4.747943], [0.697804, 2.112313, 15.941195], [2.109518, 4.549739, 15.5559], [0.697288, -1.570604, 14.639539], [2.109472, 0.727683, 14.019811], [0.697789, 3.149084, 13.396783], [2.109226, 5.444784, 12.739417], [0.697905, -0.658952, 11.990985], [2.109979, 1.712945, 11.402921], [0.698794, 4.037902, 10.709534], [2.111921, 6.377826, 10.053795], [0.6961, 0.317172, 9.393401], [2.11128, 2.626794, 8.691923], [0.696922, 4.979529, 8.054239], [2.111571, 7.367106, 7.454748], [0.698395, 1.197015, 6.672381], [2.104359, 3.535636, 6.056422], [3.521543, 6.348135, 17.248421], [4.933633, 0.294898, 17.570176], [3.521543, 2.691066, 18.512018], [4.934414, 4.964342, 19.190117], [3.521543, -1.088306, 19.81429], [4.934157, 1.248277, 20.384643], [3.521543, 3.603501, 21.197536], [4.937561, 5.935819, 21.799767], [3.521543, 1.835906, 0.261402], [4.932079, 4.110708, 0.914583], [3.521543, 6.495665, 1.745556], [4.932977, 8.933438, 2.19671], [3.521543, 2.234645, 3.866305], [4.921393, 4.695376, 3.500769], [3.521543, 5.982813, 5.451223], [4.932921, -0.23278, 4.747943], [3.521543, 2.111519, 15.940489], [4.933568, 4.549739, 15.5559], [3.521543, -1.569566, 14.640246], [4.933615, 0.727683, 14.019811], [3.521543, 3.149457, 13.399105], [4.933861, 5.444784, 12.739417], [3.521543, -0.659026, 11.985468], [4.933108, 1.712945, 11.402921], [3.521543, 4.031599, 10.720152], [4.931166, 6.377826, 10.053795], [3.521543, 0.309171, 9.377108], [4.931806, 2.626794, 8.691923], [3.521543, 4.971532, 8.06574], [4.931516, 7.367106, 7.454748], [3.521543, 1.224348, 6.664242], [4.938728, 3.535636, 6.056422], [6.345322, 6.348769, 17.247339], [7.756971, 0.295985, 17.571698], [6.346216, 2.690973, 18.516238], [7.756971, 4.964657, 19.189972], [6.347194, -1.088461, 19.813649], [7.756971, 1.250574, 20.390843], [6.347432, 3.606725, 21.215003], [7.756971, 5.931189, 21.810693], [6.344911, 1.834483, 0.259741], [7.756971, 4.111883, 0.928723], [6.345782, 6.497236, 1.841811], [7.756971, 8.941722, 2.196494], [6.339978, 2.249084, 3.882739], [7.756971, 4.683916, 3.520142], [6.348192, 5.971101, 5.498236], [7.756971, -0.245831, 4.744722], [6.345283, 2.112313, 15.941195], [7.756971, 4.54967, 15.557637], [6.345798, -1.570604, 14.639539], [7.756971, 0.727558, 14.0183], [6.345298, 3.149084, 13.396783], [7.756971, 5.443569, 12.735333], [6.345181, -0.658952, 11.990985], [7.756971, 1.716101, 11.400373], [6.344293, 4.037902, 10.709534], [7.756971, 6.383334, 10.052257], [6.346987, 0.317172, 9.393401], [7.756971, 2.632053, 8.69022], [6.346164, 4.979529, 8.054239], [7.756971, 7.365054, 7.446537], [6.344691, 1.197015, 6.672381], [7.756971, 3.546178, 6.056986]]}, "relaxed_by_dft_angstrom": {"symbols": ["Al", "Al", "Al", "Al", "Al", "Al", "Al", "Al", "Al", "Al", "Al", "Al", "Al", "Al", "Al", "Al", "Al", "Al", "Al", "Al", "Al", "Al", "Al", "Al", "Al", "Al", "Al", "Al", "Al", "Al", "Al", "Al", "Al", "Al", "Al", "Al", "Al", "Al", "Al", "Al", "Al", "Al", "Al", "Al", "Al", "Al", "Au", "Al", "Al", "Al", "Al", "Al", "Al", "Al", "Al", "Al", "Al", "Al", "Al", "Al", "Al", "Al", "Al", "Al", "Al", "Al", "Al", "Al", "Al", "Al", "Al", "Al", "Al", "Al", "Al", "Al", "Al", "Al", "Al", "Al", "Al", "Al", "Al", "Al", "Al", "Al", "Al", "Al", "Al", "Al", "Al", "Al", "Al", "Al", "Al", "Al"], "cell": [[8.470856, 0.0, 0.0], [0.0, 8.470856, 0.0], [0.0, -1.976533, 22.169873]], "positions": [[0.698608, 6.317024, 17.225237], [2.110355, 0.280954, 17.630299], [0.696687, 2.704405, 18.534865], [2.10991, 4.985482, 19.170452], [0.695752, -1.096615, 19.796828], [2.108071, 1.227283, 20.381843], [0.697893, 3.598898, 21.220645], [2.105645, 5.926203, 21.800374], [0.69664, 1.814816, 0.261134], [2.110581, 4.099479, 0.888159], [0.698471, 6.517318, 1.825242], [2.10602, 8.938706, 2.209797], [0.698201, 2.218031, 3.959569], [2.118622, 4.640967, 3.470849], [0.695661, 5.956796, 5.43586], [2.114284, -0.218917, 4.776885], [0.699157, 2.113539, 15.954127], [2.11001, 4.534388, 15.497954], [0.697488, -1.548959, 14.642849], [2.109999, 0.747845, 14.030738], [0.696986, 3.14336, 13.381005], [2.108378, 5.462247, 12.735193], [0.69736, -0.64865, 12.009503], [2.109946, 1.705197, 11.39818], [0.698301, 4.056061, 10.71703], [2.11227, 6.394759, 10.055933], [0.697526, 0.307747, 9.386831], [2.112022, 2.643516, 8.712897], [0.693233, 4.994276, 8.056536], [2.113434, 7.360292, 7.441153], [0.698491, 1.224998, 6.692673], [2.105615, 3.556185, 6.059396], [3.521543, 6.31976, 17.225846], [4.932732, 0.280954, 17.630299], [3.521543, 2.702101, 18.52923], [4.933176, 4.985482, 19.170452], [3.521543, -1.097697, 19.799416], [4.935015, 1.227283, 20.381843], [3.521543, 3.5943, 21.2049], [4.937441, 5.926203, 21.800374], [3.521543, 1.817411, 0.266765], [4.932506, 4.099479, 0.888159], [3.521543, 6.522141, 1.734525], [4.937066, 8.938706, 2.209797], [3.521543, 2.185795, 3.94198], [4.924464, 4.640967, 3.470849], [3.521543, 5.974172, 5.361191], [4.928802, -0.218917, 4.776885], [3.521543, 2.116419, 15.952181], [4.933076, 4.534388, 15.497954], [3.521543, -1.546792, 14.642083], [4.933087, 0.747845, 14.030738], [3.521543, 3.145266, 13.378687], [4.934709, 5.462247, 12.735193], [3.521543, -0.652272, 12.002094], [4.933141, 1.705197, 11.39818], [3.521543, 4.052479, 10.719068], [4.930816, 6.394759, 10.055933], [3.521543, 0.305887, 9.374318], [4.931065, 2.643516, 8.712897], [3.521543, 4.995233, 8.047458], [4.929652, 7.360292, 7.441153], [3.521543, 1.259915, 6.692637], [4.937471, 3.556185, 6.059396], [6.344478, 6.317024, 17.225237], [7.756971, 0.278853, 17.626652], [6.3464, 2.704405, 18.534865], [7.756971, 4.987889, 19.173695], [6.347334, -1.096615, 19.796828], [7.756971, 1.231698, 20.389287], [6.345193, 3.598898, 21.220645], [7.756971, 5.920622, 21.813357], [6.346447, 1.814816, 0.261134], [7.756971, 4.103337, 0.901024], [6.344616, 6.517318, 1.825242], [7.756971, 8.951121, 2.209882], [6.344886, 2.218031, 3.959569], [7.756971, 4.649653, 3.492192], [6.347426, 5.956796, 5.43586], [7.756971, -0.239222, 4.770083], [6.34393, 2.113539, 15.954127], [7.756971, 4.528327, 15.502937], [6.345598, -1.548959, 14.642849], [7.756971, 0.745712, 14.030866], [6.346101, 3.14336, 13.381005], [7.756971, 5.460287, 12.735598], [6.345726, -0.64865, 12.009503], [7.756971, 1.709474, 11.399092], [6.344786, 4.056061, 10.71703], [7.756971, 6.402139, 10.059558], [6.34556, 0.307747, 9.386831], [7.756971, 2.640795, 8.713814], [6.349854, 4.994276, 8.056536], [7.756971, 7.354439, 7.433271], [6.344595, 1.224998, 6.692673], [7.756971, 3.567485, 6.061388]]}}, {"cell": "Σ9(221) tilt boundary with one Au", "site": "interstitial, with like sites only 2.78 Å apart, 8 neighbours at 2.46–2.72 Å and the next at 3.54", "energy_from_the_grain_eV": -0.009, "k_mesh": [6, 6, 2], "energy_eV": -65037.893568745785, "stress_GPa": [[-0.0884, -0.0042, 0.0033], [-0.0042, -0.1107, -0.0451], [0.0033, -0.0451, -1.297]], "total_site_moment_bohr_magnetons": 0.0, "start_made_by": "relaxation in the learned potential PET-OMat", "start_angstrom": {"symbols": ["Al", "Al", "Al", "Al", "Al", "Al", "Al", "Al", "Al", "Al", "Al", "Al", "Al", "Al", "Al", "Al", "Al", "Al", "Al", "Al", "Al", "Al", "Al", "Al", "Al", "Al", "Al", "Al", "Al", "Al", "Al", "Al", "Al", "Al", "Al", "Al", "Al", "Al", "Al", "Al", "Al", "Al", "Al", "Al", "Al", "Al", "Al", "Al", "Al", "Al", "Al", "Al", "Al", "Al", "Al", "Al", "Al", "Al", "Al", "Al", "Al", "Al", "Al", "Al", "Al", "Al", "Al", "Al", "Al", "Al", "Al", "Al", "Al", "Al", "Al", "Al", "Al", "Al", "Al", "Al", "Al", "Al", "Al", "Al", "Al", "Al", "Al", "Al", "Al", "Al", "Al", "Al", "Al", "Al", "Al", "Al", "Au"], "cell": [[8.470856, 0.0, 0.0], [0.0, 8.470856, 0.0], [0.0, -1.976533, 22.169873]], "positions": [[0.646546, 6.184654, 17.301916], [2.118567, 0.467985, 16.361586], [0.640032, 1.654812, 18.65967], [2.106394, 4.031384, 18.785066], [0.621604, -2.184468, 20.061321], [2.105413, 0.415768, 20.915411], [0.671466, 2.758014, 21.170456], [2.104371, 4.995693, 21.903828], [0.672932, 0.870441, 0.524463], [2.104468, 3.326238, 1.163232], [0.688087, 5.626964, 1.749947], [2.101276, 7.884348, 2.426464], [0.690379, 1.928875, 3.094489], [2.102595, 4.314573, 3.693195], [0.692335, 6.414705, 5.07266], [2.110445, 0.385193, 4.915008], [0.677069, 2.813388, 16.175667], [2.116528, 5.013901, 15.362641], [0.68592, -1.086227, 14.674736], [2.113298, 1.368787, 13.952307], [0.692784, 3.650874, 13.392294], [2.113689, 5.993702, 12.741384], [0.69536, -0.100469, 12.072544], [2.114138, 2.247782, 11.381915], [0.702171, 4.60579, 10.757039], [2.114046, 6.963332, 10.113713], [0.701097, 0.82234, 9.398535], [2.115177, 3.186918, 8.820573], [0.70065, 5.577667, 8.119182], [2.114428, 7.839358, 7.414119], [0.701828, 1.811609, 6.802126], [2.114916, 4.15855, 6.269447], [3.572204, 6.230487, 17.292006], [4.953837, 0.269186, 16.642655], [3.569121, 1.64544, 18.658438], [4.943238, 4.150481, 18.700323], [3.580872, -2.180605, 20.052301], [4.948449, 0.276221, 20.66513], [3.535892, 2.758627, 21.166886], [4.95641, 4.998496, 21.947919], [3.531614, 0.870336, 0.524394], [4.931659, 3.28079, 1.039675], [3.518041, 5.627089, 1.750998], [4.927653, 7.87307, 2.464961], [3.519737, 1.9289, 3.094295], [4.92434, 4.282393, 3.657448], [3.52198, 6.414186, 5.072669], [4.934832, 0.390288, 4.929132], [3.546341, 2.809581, 16.174597], [4.97001, 5.015515, 15.350032], [3.541962, -1.083444, 14.669423], [4.936069, 1.325995, 14.102213], [3.534813, 3.651348, 13.392741], [4.943109, 5.991943, 12.721782], [3.531265, -0.100234, 12.070612], [4.936709, 2.229661, 11.419144], [3.526405, 4.606039, 10.756653], [4.939979, 6.963362, 10.106504], [3.527457, 0.822102, 9.398098], [4.938816, 3.182183, 8.828349], [3.527778, 5.577946, 8.119403], [4.940097, 7.836743, 7.414365], [3.525014, 1.811453, 6.802501], [4.93885, 4.161843, 6.253562], [6.349233, 6.377491, 17.33194], [7.750877, 0.264934, 16.649092], [6.341278, 1.610339, 18.655497], [7.729113, 4.144587, 18.746281], [6.335601, -2.06411, 20.006204], [7.728821, 0.275086, 20.662606], [6.337188, 2.739527, 21.162929], [7.716176, 4.996919, 21.949167], [6.337953, 0.872975, 0.538025], [7.747538, 3.28041, 1.038058], [6.337864, 5.605095, 1.761995], [7.745787, 7.87299, 2.465186], [6.340449, 1.928931, 3.090789], [7.752426, 4.282525, 3.656686], [6.342381, 6.412281, 5.039794], [7.7566, 0.390266, 4.929018], [6.348416, 2.762969, 16.162062], [7.72341, 5.016095, 15.339785], [6.349041, -1.07523, 14.661687], [7.76277, 1.325092, 14.10439], [6.347614, 3.622161, 13.386505], [7.755647, 5.993136, 12.719808], [6.348933, -0.090639, 12.078343], [7.761857, 2.229381, 11.420307], [6.350035, 4.60024, 10.754782], [7.759729, 6.963807, 10.106125], [6.349838, 0.824447, 9.401019], [7.762541, 3.18221, 8.828581], [6.349774, 5.573933, 8.118257], [7.759767, 7.836737, 7.414351], [6.348872, 1.815812, 6.804598], [7.761024, 4.161771, 6.253198], [2.086018, -0.599184, 18.640137]]}, "relaxed_by_dft_angstrom": {"symbols": ["Al", "Al", "Al", "Al", "Al", "Al", "Al", "Al", "Al", "Al", "Al", "Al", "Al", "Al", "Al", "Al", "Al", "Al", "Al", "Al", "Al", "Al", "Al", "Al", "Al", "Al", "Al", "Al", "Al", "Al", "Al", "Al", "Al", "Al", "Al", "Al", "Al", "Al", "Al", "Al", "Al", "Al", "Al", "Al", "Al", "Al", "Al", "Al", "Al", "Al", "Al", "Al", "Al", "Al", "Al", "Al", "Al", "Al", "Al", "Al", "Al", "Al", "Al", "Al", "Al", "Al", "Al", "Al", "Al", "Al", "Al", "Al", "Al", "Al", "Al", "Al", "Al", "Al", "Al", "Al", "Al", "Al", "Al", "Al", "Al", "Al", "Al", "Al", "Al", "Al", "Al", "Al", "Al", "Al", "Al", "Al", "Au"], "cell": [[8.470856, 0.0, 0.0], [0.0, 8.470856, 0.0], [0.0, -1.976533, 22.169873]], "positions": [[0.637835, 6.202229, 17.29503], [2.115684, 0.478411, 16.427884], [0.64451, 1.66992, 18.666229], [2.107191, 4.035668, 18.7593], [0.617762, -2.173422, 20.049096], [2.104126, 0.409049, 20.886248], [0.67126, 2.76528, 21.171455], [2.103001, 5.008652, 21.897217], [0.679012, 0.880866, 0.526572], [2.103527, 3.318398, 1.139484], [0.688018, 5.63666, 1.736802], [2.10222, 7.884219, 2.442803], [0.692002, 1.923497, 3.120344], [2.103435, 4.322951, 3.670416], [0.69532, 6.428598, 5.090365], [2.109211, 0.392266, 4.920625], [0.678482, 2.806328, 16.177224], [2.114119, 5.009719, 15.366737], [0.690057, -1.075801, 14.686777], [2.113349, 1.357521, 13.980126], [0.695104, 3.646971, 13.386195], [2.113591, 5.997934, 12.742265], [0.697562, -0.107955, 12.071329], [2.113514, 2.236531, 11.38806], [0.700839, 4.604772, 10.755066], [2.113281, 6.952031, 10.101089], [0.701101, 0.81129, 9.398088], [2.112947, 3.182924, 8.818876], [0.700886, 5.563639, 8.100207], [2.11282, 7.82614, 7.408676], [0.700374, 1.802412, 6.803755], [2.113489, 4.136407, 6.252852], [3.582743, 6.225176, 17.289836], [4.95037, 0.279387, 16.695447], [3.569295, 1.666582, 18.664744], [4.954539, 4.146524, 18.689138], [3.586936, -2.176524, 20.044625], [4.944812, 0.278059, 20.655731], [3.534755, 2.766304, 21.169453], [4.954578, 5.013716, 21.937599], [3.526768, 0.880451, 0.525541], [4.928278, 3.286003, 1.031675], [3.517752, 5.636562, 1.737259], [4.927558, 7.874568, 2.468984], [3.518073, 1.923153, 3.119822], [4.921818, 4.292348, 3.64249], [3.524453, 6.428375, 5.090272], [4.933732, 0.395455, 4.930432], [3.547896, 2.804507, 16.175598], [4.967356, 5.011127, 15.348174], [3.536744, -1.074024, 14.684398], [4.935314, 1.320827, 14.110957], [3.532003, 3.647206, 13.386426], [4.94147, 5.997146, 12.730679], [3.529368, -0.107789, 12.07028], [4.933858, 2.221808, 11.419906], [3.525956, 4.604679, 10.755118], [4.937742, 6.952656, 10.09528], [3.5254, 0.811157, 9.397906], [4.935272, 3.178619, 8.82743], [3.525265, 5.563717, 8.100363], [4.938638, 7.824467, 7.405874], [3.523465, 1.802449, 6.803735], [4.938143, 4.142133, 6.242527], [6.347935, 6.37385, 17.328035], [7.750334, 0.276224, 16.698633], [6.342716, 1.626579, 18.665223], [7.72612, 4.144223, 18.718577], [6.336728, -2.056332, 19.998804], [7.732978, 0.277985, 20.656214], [6.336945, 2.753602, 21.167073], [7.720791, 5.012822, 21.936772], [6.338386, 0.888839, 0.535905], [7.74866, 3.28608, 1.03162], [6.33823, 5.615124, 1.750724], [7.747523, 7.874758, 2.46884], [6.340487, 1.92185, 3.111191], [7.756262, 4.2926, 3.642221], [6.345381, 6.426437, 5.053771], [7.755748, 0.395369, 4.930467], [6.349452, 2.764565, 16.167988], [7.728007, 5.010713, 15.343426], [6.348752, -1.065679, 14.677037], [7.763184, 1.320415, 14.111794], [6.348324, 3.622982, 13.379229], [7.756646, 5.997318, 12.730172], [6.348959, -0.100232, 12.080281], [7.76376, 2.221764, 11.420265], [6.348875, 4.600585, 10.752744], [7.76006, 6.952914, 10.095179], [6.348583, 0.812293, 9.403944], [7.76141, 3.178659, 8.827477], [6.348548, 5.561349, 8.101364], [7.757817, 7.824585, 7.406032], [6.347204, 1.804659, 6.809561], [7.759478, 4.141817, 6.242344], [2.098869, -0.616757, 18.635544]]}}, {"cell": "clean Σ5(100) twist boundary", "dft_version": "0.2.0", "k_mesh": [6, 6, 3], "energy_eV": -54036.166328164334, "stress_GPa": [[-0.0822, -0.0, -0.0], [-0.0, -0.0822, -0.0], [-0.0, -0.0, 0.0607]], "total_site_moment_bohr_magnetons": 0.0, "start_made_by": "relaxation in the learned potential PET-OMat", "start_angstrom": {"symbols": ["Al", "Al", "Al", "Al", "Al", "Al", "Al", "Al", "Al", "Al", "Al", "Al", "Al", "Al", "Al", "Al", "Al", "Al", "Al", "Al", "Al", "Al", "Al", "Al", "Al", "Al", "Al", "Al", "Al", "Al", "Al", "Al", "Al", "Al", "Al", "Al", "Al", "Al", "Al", "Al", "Al", "Al", "Al", "Al", "Al", "Al", "Al", "Al", "Al", "Al", "Al", "Al", "Al", "Al", "Al", "Al", "Al", "Al", "Al", "Al", "Al", "Al", "Al", "Al", "Al", "Al", "Al", "Al", "Al", "Al", "Al", "Al", "Al", "Al", "Al", "Al", "Al", "Al", "Al", "Al", "Al", "Al", "Al", "Al", "Al", "Al", "Al", "Al", "Al", "Al", "Al", "Al", "Al", "Al", "Al", "Al", "Al", "Al", "Al", "Al"], "cell": [[8.470856, -2.823619, 0.0], [2.823619, 8.470856, 0.0], [0.0, 0.0, 20.58118]], "positions": [[8.517348, 2.844556, 16.66995], [2.781932, 2.82742, 16.66995], [2.834589, 5.615518, 16.66995], [8.473259, -2.81125, 16.311256], [8.464691, 0.056458, 16.66995], [9.920621, 4.264508, 18.564726], [4.254542, 4.212245, 18.564726], [7.044739, 1.459731, 18.564726], [1.37866, 1.407468, 18.564726], [9.885069, 1.424179, 18.669781], [8.473259, -2.81125, 0.010575], [8.441166, 0.01329, 0.010575], [8.47418, 2.868081, 0.010575], [2.8251, 2.803895, 0.010575], [2.858114, 5.658686, 0.010575], [1.37866, 1.407468, 2.037605], [9.885069, 1.424179, 1.93255], [9.920621, 4.264508, 2.037605], [4.254542, 4.212245, 2.037605], [7.044739, 1.459731, 2.037605], [2.781932, 2.82742, 3.932381], [2.834589, 5.615518, 3.932381], [5.64964, 2.835988, 4.291075], [8.464691, 0.056458, 3.932381], [8.517348, 2.844556, 3.932381], [3.141691, 6.536823, 14.222971], [8.15759, -0.864847, 14.222971], [7.596043, 3.151658, 14.222971], [9.885069, 1.424179, 14.581665], [3.703238, 2.520319, 14.222971], [7.943236, 1.160232, 12.328196], [1.678159, 2.305965, 12.328196], [9.621122, 3.366012, 12.328196], [3.356045, 4.511744, 12.328196], [5.64964, 2.835988, 12.22314], [9.885069, 1.424179, 10.301166], [3.654588, 2.527399, 10.301166], [3.13461, 6.488174, 10.301166], [8.16467, -0.816198, 10.301166], [7.644692, 3.144577, 10.301166], [3.356045, 4.511744, 8.274135], [8.473259, -2.81125, 8.379191], [7.943236, 1.160232, 8.274135], [1.678159, 2.305965, 8.274135], [9.621122, 3.366012, 8.274135], [8.15759, -0.864847, 6.37936], [7.596043, 3.151658, 6.37936], [9.885069, 1.424179, 6.020666], [3.703238, 2.520319, 6.37936], [3.141691, 6.536823, 6.37936], [2.870111, 0.020937, 16.66995], [8.42917, 5.651039, 16.66995], [5.658208, -0.03172, 16.66995], [5.64964, 2.835988, 16.311256], [5.641073, 5.703696, 16.66995], [4.273384, 1.44089, 18.564726], [7.078161, -1.434993, 18.564726], [4.22112, 7.106969, 18.564726], [7.025897, 4.231086, 18.564726], [4.237831, -1.39944, 18.669781], [5.64964, 2.835988, 0.010575], [5.617548, 5.660528, 0.010575], [2.826943, 0.044462, 0.010575], [8.472338, 5.627514, 0.010575], [5.681733, 0.011448, 0.010575], [7.025897, 4.231086, 2.037605], [4.237831, -1.39944, 1.93255], [4.273384, 1.44089, 2.037605], [7.078161, -1.434993, 2.037605], [4.22112, 7.106969, 2.037605], [8.42917, 5.651039, 3.932381], [5.658208, -0.03172, 3.932381], [0.002403, 0.012369, 4.291075], [5.641073, 5.703696, 3.932381], [2.870111, 0.020937, 3.932381], [5.96531, 0.889586, 14.222971], [5.333971, 4.782391, 14.222971], [1.948805, 0.328039, 14.222971], [4.237831, -1.39944, 14.581665], [9.350475, 5.343937, 14.222971], [5.119617, 6.80747, 12.328196], [7.325396, 5.129583, 12.328196], [3.973885, 0.542393, 12.328196], [6.179664, -1.135494, 12.328196], [0.002403, 0.012369, 12.22314], [4.237831, -1.39944, 10.301166], [9.301826, 5.351018, 10.301166], [5.958229, 0.840936, 10.301166], [5.341052, 4.83104, 10.301166], [1.997455, 0.320958, 10.301166], [6.179664, -1.135494, 8.274135], [5.64964, 2.835988, 8.379191], [5.119617, 6.80747, 8.274135], [7.325396, 5.129583, 8.274135], [3.973885, 0.542393, 8.274135], [5.333971, 4.782391, 6.37936], [1.948805, 0.328039, 6.37936], [4.237831, -1.39944, 6.020666], [9.350475, 5.343937, 6.37936], [5.96531, 0.889586, 6.37936]]}, "relaxed_by_dft_angstrom": {"symbols": ["Al", "Al", "Al", "Al", "Al", "Al", "Al", "Al", "Al", "Al", "Al", "Al", "Al", "Al", "Al", "Al", "Al", "Al", "Al", "Al", "Al", "Al", "Al", "Al", "Al", "Al", "Al", "Al", "Al", "Al", "Al", "Al", "Al", "Al", "Al", "Al", "Al", "Al", "Al", "Al", "Al", "Al", "Al", "Al", "Al", "Al", "Al", "Al", "Al", "Al", "Al", "Al", "Al", "Al", "Al", "Al", "Al", "Al", "Al", "Al", "Al", "Al", "Al", "Al", "Al", "Al", "Al", "Al", "Al", "Al", "Al", "Al", "Al", "Al", "Al", "Al", "Al", "Al", "Al", "Al", "Al", "Al", "Al", "Al", "Al", "Al", "Al", "Al", "Al", "Al", "Al", "Al", "Al", "Al", "Al", "Al", "Al", "Al", "Al", "Al"], "cell": [[8.470856, -2.823619, 0.0], [2.823619, 8.470856, 0.0], [0.0, 0.0, 20.58118]], "positions": [[8.516892, 2.835387, 16.662314], [2.782389, 2.836589, 16.662314], [2.825421, 5.615974, 16.662314], [8.473259, -2.811249, 16.359196], [8.47386, 0.056002, 16.662314], [9.909725, 4.260943, 18.573908], [4.250977, 4.223141, 18.573908], [7.048304, 1.448835, 18.573908], [1.389556, 1.411033, 18.573908], [9.885068, 1.424179, 18.658242], [8.473259, -2.811249, 0.010576], [8.453695, 0.012795, 0.010576], [8.473685, 2.855552, 0.010576], [2.825596, 2.816424, 0.010576], [2.845586, 5.659181, 0.010576], [1.389556, 1.411033, 2.028423], [9.885068, 1.424179, 1.944089], [9.909725, 4.260943, 2.028423], [4.250977, 4.223141, 2.028423], [7.048304, 1.448835, 2.028423], [2.782389, 2.836589, 3.940017], [2.825421, 5.615974, 3.940017], [5.64964, 2.835988, 4.243135], [8.47386, 0.056002, 3.940017], [8.516892, 2.835387, 3.940017], [3.134082, 6.541959, 14.230607], [8.165199, -0.869983, 14.230607], [7.590907, 3.144048, 14.230607], [9.885068, 1.424179, 14.533725], [3.708374, 2.527928, 14.230607], [7.933846, 1.153654, 12.319013], [1.684737, 2.296575, 12.319013], [9.614544, 3.375401, 12.319013], [3.365435, 4.518322, 12.319013], [5.64964, 2.835988, 12.234679], [9.885068, 1.424179, 10.301166], [3.66171, 2.53772, 10.301166], [3.12429, 6.495295, 10.301166], [8.174991, -0.823319, 10.301166], [7.637571, 3.134256, 10.301166], [3.365435, 4.518322, 8.283318], [8.473259, -2.811249, 8.367652], [7.933846, 1.153654, 8.283318], [1.684737, 2.296575, 8.283318], [9.614544, 3.375401, 8.283318], [8.165199, -0.869983, 6.371724], [7.590907, 3.144048, 6.371724], [9.885068, 1.424179, 6.068606], [3.708374, 2.527928, 6.371724], [3.134082, 6.541959, 6.371724], [2.869654, 0.011768, 16.662314], [8.429627, 5.660208, 16.662314], [5.649039, -0.031263, 16.662314], [5.64964, 2.835988, 16.359196], [5.650242, 5.703239, 16.662314], [4.262487, 1.437325, 18.573908], [7.074596, -1.424096, 18.573908], [4.224685, 7.096072, 18.573908], [7.036793, 4.234651, 18.573908], [4.237831, -1.39944, 18.658242], [5.64964, 2.835988, 0.010576], [5.630077, 5.660033, 0.010576], [2.826447, 0.031933, 0.010576], [8.472833, 5.640043, 0.010576], [5.669204, 0.011943, 0.010576], [7.036793, 4.234651, 2.028423], [4.237831, -1.39944, 1.944089], [4.262487, 1.437325, 2.028423], [7.074596, -1.424096, 2.028423], [4.224685, 7.096072, 2.028423], [8.429627, 5.660208, 3.940017], [5.649039, -0.031263, 3.940017], [0.002403, 0.01237, 4.243135], [5.650242, 5.703239, 3.940017], [2.869654, 0.011768, 3.940017], [5.957701, 0.894722, 14.230607], [5.34158, 4.777254, 14.230607], [1.943669, 0.32043, 14.230607], [4.237831, -1.39944, 14.533725], [9.355611, 5.351546, 14.230607], [5.110227, 6.800892, 12.319013], [7.331974, 5.120194, 12.319013], [3.967307, 0.551783, 12.319013], [6.189053, -1.128916, 12.319013], [0.002403, 0.01237, 12.234679], [4.237831, -1.39944, 10.301166], [9.308947, 5.361338, 10.301166], [5.947909, 0.848057, 10.301166], [5.351372, 4.823919, 10.301166], [1.990334, 0.310638, 10.301166], [6.189053, -1.128916, 8.283318], [5.64964, 2.835988, 8.367652], [5.110227, 6.800892, 8.283318], [7.331974, 5.120194, 8.283318], [3.967307, 0.551783, 8.283318], [5.34158, 4.777254, 6.371724], [1.943669, 0.32043, 6.371724], [4.237831, -1.39944, 6.068606], [9.355611, 5.351546, 6.371724], [5.957701, 0.894722, 6.371724]]}}, {"cell": "Σ5(100) twist boundary with one Au", "site": "in place of one Al, 0.2 Å from site 1, with like sites only 2.62 Å apart, 10 neighbours at 2.59–3.19 Å and the next at 3.79", "energy_from_the_grain_eV": -0.459, "k_mesh": [6, 6, 3], "energy_eV": -66660.2118502529, "stress_GPa": [[-0.0364, 0.0205, -0.2083], [0.0205, -0.0697, 0.1096], [-0.2083, 0.1096, 0.1206]], "total_site_moment_bohr_magnetons": 0.0, "start_made_by": "relaxation in the learned potential PET-OMat", "start_angstrom": {"symbols": ["Al", "Al", "Al", "Al", "Al", "Al", "Al", "Al", "Al", "Al", "Al", "Al", "Al", "Al", "Al", "Al", "Al", "Al", "Al", "Al", "Al", "Al", "Al", "Al", "Al", "Al", "Al", "Al", "Al", "Al", "Al", "Al", "Al", "Al", "Al", "Al", "Al", "Al", "Al", "Al", "Al", "Al", "Al", "Al", "Al", "Al", "Au", "Al", "Al", "Al", "Al", "Al", "Al", "Al", "Al", "Al", "Al", "Al", "Al", "Al", "Al", "Al", "Al", "Al", "Al", "Al", "Al", "Al", "Al", "Al", "Al", "Al", "Al", "Al", "Al", "Al", "Al", "Al", "Al", "Al", "Al", "Al", "Al", "Al", "Al", "Al", "Al", "Al", "Al", "Al", "Al", "Al", "Al", "Al", "Al", "Al", "Al", "Al", "Al", "Al"], "cell": [[8.470856, -2.823619, 0.0], [2.823619, 8.470856, 0.0], [0.0, 0.0, 20.58118]], "positions": [[8.467411, 2.885669, 16.671311], [2.734793, 2.883624, 16.666975], [2.746863, 5.662093, 16.692308], [8.459808, -2.780567, 16.372823], [8.395788, 0.105094, 16.638089], [9.835499, 4.317523, 18.591435], [4.181305, 4.278475, 18.580464], [6.978898, 1.504835, 18.580857], [1.314463, 1.469333, 18.570789], [9.800447, 1.46929, 18.662561], [8.388661, -2.756595, 0.018341], [8.367252, 0.073696, 0.017282], [8.384243, 2.916027, 0.025667], [2.729822, 2.883849, 0.019925], [2.745929, 5.714212, 0.019471], [1.291956, 1.477691, 2.035481], [9.761655, 1.486056, 1.981447], [9.793094, 4.320754, 2.048803], [4.138949, 4.296982, 2.027088], [6.967822, 1.524154, 2.051916], [2.672801, 2.882878, 3.945062], [2.681383, 5.675636, 3.931357], [5.51449, 2.899115, 4.133773], [8.348722, 0.103914, 3.991911], [8.375048, 2.923082, 4.048143], [3.210955, 6.494231, 14.256665], [8.240772, -0.913501, 14.221935], [7.638086, 3.097325, 14.209555], [9.921032, 1.418975, 14.528512], [3.754593, 2.48272, 14.26354], [8.010052, 1.100493, 12.315449], [1.762273, 2.249279, 12.315545], [9.696182, 3.335653, 12.331599], [3.440851, 4.469552, 12.332713], [5.708395, 2.775819, 12.23943], [9.985369, 1.384177, 10.305533], [3.735796, 2.483735, 10.303997], [3.237534, 6.43505, 10.315043], [8.261107, -0.905195, 10.313289], [7.725174, 3.080577, 10.337195], [3.498479, 4.454753, 8.23854], [8.538739, -2.88107, 8.352803], [8.035026, 1.057057, 8.349232], [1.804801, 2.252476, 8.284904], [9.765853, 3.332185, 8.322528], [8.280919, -0.939087, 6.400412], [7.754616, 3.075081, 6.544419], [9.931124, 1.411457, 6.09949], [3.797784, 2.459102, 6.312429], [3.27824, 6.473423, 6.342528], [2.821481, 0.061488, 16.676425], [8.384183, 5.708033, 16.663951], [5.572453, 0.018893, 16.691673], [5.637065, 2.868859, 16.370439], [5.573342, 5.751078, 16.637466], [4.190206, 1.497528, 18.593343], [7.006482, -1.368607, 18.579163], [4.153479, 7.146996, 18.578664], [6.965049, 4.293344, 18.571203], [4.158667, -1.356476, 18.661853], [5.575435, 2.898552, 0.020574], [5.538938, 5.710873, 0.015418], [2.73094, 0.088563, 0.004388], [8.384309, 5.697912, 0.018163], [5.582408, 0.067756, 0.018312], [6.939547, 4.304807, 2.063088], [4.121364, -1.352013, 1.938178], [4.152824, 1.498755, 1.995124], [6.987331, -1.352612, 2.02334], [4.118421, 7.154449, 2.030169], [8.348359, 5.767056, 3.925881], [5.525457, 0.049925, 3.900344], [-0.031341, 0.054047, 4.227437], [5.508249, 5.771395, 3.98727], [2.788604, 0.062138, 3.929446], [6.031914, 0.848048, 14.252509], [5.41753, 4.734246, 14.219982], [1.99113, 0.274114, 14.216468], [4.272357, -1.400979, 14.534254], [9.402514, 5.307725, 14.259682], [5.185197, 6.75499, 12.318048], [7.407725, 5.084996, 12.31788], [4.0386, 0.512858, 12.331493], [6.262437, -1.174355, 12.332026], [0.070574, -0.050011, 12.243307], [4.324177, -1.418155, 10.309642], [9.389017, 5.31578, 10.305577], [6.038601, 0.786431, 10.301635], [5.447182, 4.755651, 10.300877], [2.073374, 0.254253, 10.279376], [6.278122, -1.179181, 8.226216], [5.733224, 2.755847, 8.378234], [5.212037, 6.722703, 8.281861], [7.4364, 5.087261, 8.331912], [4.096393, 0.505161, 8.241645], [5.53786, 4.663403, 6.351365], [2.016486, 0.256363, 6.406869], [4.292875, -1.392758, 6.086385], [9.401384, 5.258774, 6.299881], [6.14899, 0.913533, 6.275859]]}, "relaxed_by_dft_angstrom": {"symbols": ["Al", "Al", "Al", "Al", "Al", "Al", "Al", "Al", "Al", "Al", "Al", "Al", "Al", "Al", "Al", "Al", "Al", "Al", "Al", "Al", "Al", "Al", "Al", "Al", "Al", "Al", "Al", "Al", "Al", "Al", "Al", "Al", "Al", "Al", "Al", "Al", "Al", "Al", "Al", "Al", "Al", "Al", "Al", "Al", "Al", "Al", "Au", "Al", "Al", "Al", "Al", "Al", "Al", "Al", "Al", "Al", "Al", "Al", "Al", "Al", "Al", "Al", "Al", "Al", "Al", "Al", "Al", "Al", "Al", "Al", "Al", "Al", "Al", "Al", "Al", "Al", "Al", "Al", "Al", "Al", "Al", "Al", "Al", "Al", "Al", "Al", "Al", "Al", "Al", "Al", "Al", "Al", "Al", "Al", "Al", "Al", "Al", "Al", "Al", "Al"], "cell": [[8.470856, -2.823619, 0.0], [2.823619, 8.470856, 0.0], [0.0, 0.0, 20.58118]], "positions": [[8.458515, 2.87675, 16.686312], [2.729294, 2.876586, 16.65875], [2.748388, 5.661115, 16.680315], [8.433594, -2.77631, 16.375541], [8.390744, 0.106384, 16.642643], [9.835709, 4.314349, 18.585765], [4.17582, 4.274696, 18.574105], [6.969762, 1.501045, 18.585251], [1.311534, 1.468391, 18.572399], [9.805293, 1.4679, 18.660946], [8.387054, -2.751597, 0.017618], [8.366118, 0.071281, 0.014531], [8.385974, 2.915973, 0.02052], [2.737189, 2.877812, 0.015209], [2.751165, 5.712556, 0.021106], [1.295625, 1.476482, 2.030513], [9.775967, 1.480986, 1.964672], [9.806048, 4.319122, 2.045725], [4.149836, 4.28408, 2.037317], [6.963551, 1.516897, 2.043388], [2.68851, 2.874588, 3.948764], [2.701687, 5.661248, 3.92752], [5.544694, 2.893733, 4.200221], [8.365247, 0.10025, 3.965787], [8.400289, 2.915026, 4.021574], [3.214955, 6.503986, 14.24881], [8.243612, -0.912083, 14.225994], [7.646502, 3.101473, 14.224111], [9.928321, 1.409876, 14.531476], [3.759817, 2.484929, 14.255882], [8.019607, 1.102581, 12.325549], [1.765406, 2.252343, 12.31331], [9.696608, 3.338142, 12.331789], [3.443575, 4.473035, 12.328012], [5.717276, 2.777976, 12.24975], [9.971504, 1.381861, 10.299643], [3.736306, 2.492807, 10.304065], [3.230477, 6.439942, 10.302293], [8.257303, -0.894848, 10.304086], [7.724168, 3.079142, 10.344539], [3.472499, 4.470339, 8.254622], [8.549613, -2.878947, 8.348027], [8.024081, 1.071127, 8.325934], [1.772816, 2.255605, 8.279155], [9.737444, 3.326468, 8.305955], [8.254641, -0.944168, 6.375752], [7.736935, 3.058188, 6.517082], [9.931688, 1.394493, 6.081446], [3.770155, 2.489313, 6.34273], [3.274086, 6.485149, 6.344333], [2.809244, 0.05485, 16.681825], [8.37512, 5.695819, 16.656612], [5.568029, 0.0149, 16.685516], [5.614145, 2.869836, 16.374293], [5.573082, 5.751172, 16.645015], [4.187864, 1.495008, 18.587273], [6.999445, -1.373619, 18.572969], [4.147147, 7.142716, 18.583327], [6.961722, 4.292012, 18.57552], [4.160951, -1.356493, 18.661581], [5.568575, 2.900544, 0.02173], [5.540644, 5.712674, 0.017285], [2.74058, 0.088856, 0.011213], [8.390399, 5.694638, 0.016818], [5.585201, 0.065839, 0.015028], [6.94458, 4.299308, 2.061857], [4.142815, -1.349291, 1.939969], [4.169668, 1.503926, 2.00896], [6.988759, -1.36177, 2.032391], [4.12563, 7.149667, 2.027703], [8.358002, 5.764089, 3.9318], [5.547305, 0.056935, 3.915978], [-0.049542, 0.039337, 4.22782], [5.530327, 5.770553, 3.981107], [2.79282, 0.066033, 3.907493], [6.038212, 0.852924, 14.252294], [5.415506, 4.736377, 14.227973], [2.001118, 0.277525, 14.212462], [4.280393, -1.411589, 14.532739], [9.406203, 5.312148, 14.254492], [5.187294, 6.751654, 12.311952], [7.405926, 5.080157, 12.325362], [4.046228, 0.507101, 12.322879], [6.267316, -1.174602, 12.327025], [0.074038, -0.038419, 12.236027], [4.33242, -1.437488, 10.300277], [9.391887, 5.303752, 10.300431], [6.040135, 0.796948, 10.305826], [5.44748, 4.763632, 10.304809], [2.077342, 0.26028, 10.299683], [6.274991, -1.182021, 8.247582], [5.731549, 2.778707, 8.389064], [5.22269, 6.740982, 8.274064], [7.437716, 5.075282, 8.319841], [4.073792, 0.519258, 8.267936], [5.520362, 4.698697, 6.370901], [2.023336, 0.275602, 6.38319], [4.309061, -1.385783, 6.073826], [9.399414, 5.253367, 6.317993], [6.096285, 0.900424, 6.324307]]}}, {"cell": "Σ5(100) twist boundary with one Au", "site": "in place of one Al, 0.2 Å from site 3, with like sites only 2.79 Å apart, 12 neighbours at 2.69–2.99 Å and the next at 3.93", "energy_from_the_grain_eV": -0.017, "k_mesh": [6, 6, 3], "energy_eV": -66659.76949781665, "stress_GPa": [[-0.1481, -0.0203, 0.0867], [-0.0203, -0.1526, -0.0671], [0.0867, -0.0671, 0.0419]], "total_site_moment_bohr_magnetons": 0.0, "start_made_by": "relaxation in the learned potential PET-OMat", "start_angstrom": {"symbols": ["Al", "Al", "Al", "Al", "Al", "Al", "Al", "Al", "Al", "Al", "Al", "Al", "Al", "Al", "Al", "Al", "Al", "Al", "Al", "Al", "Al", "Al", "Al", "Al", "Al", "Al", "Al", "Al", "Al", "Al", "Al", "Al", "Al", "Al", "Al", "Al", "Al", "Al", "Al", "Al", "Al", "Al", "Au", "Al", "Al", "Al", "Al", "Al", "Al", "Al", "Al", "Al", "Al", "Al", "Al", "Al", "Al", "Al", "Al", "Al", "Al", "Al", "Al", "Al", "Al", "Al", "Al", "Al", "Al", "Al", "Al", "Al", "Al", "Al", "Al", "Al", "Al", "Al", "Al", "Al", "Al", "Al", "Al", "Al", "Al", "Al", "Al", "Al", "Al", "Al", "Al", "Al", "Al", "Al", "Al", "Al", "Al", "Al", "Al", "Al"], "cell": [[8.470856, -2.823619, 0.0], [2.823619, 8.470856, 0.0], [0.0, 0.0, 20.58118]], "positions": [[8.539531, 2.833465, 16.660034], [2.802941, 2.833125, 16.677014], [2.857202, 5.608147, 16.661437], [8.478517, -2.815008, 16.369818], [8.506696, 0.04981, 16.675529], [9.939855, 4.250789, 18.57785], [4.281315, 4.214357, 18.580986], [7.079531, 1.440412, 18.579046], [1.420267, 1.400438, 18.585271], [9.917598, 1.420662, 18.66514], [8.50827, -2.823868, 0.017149], [8.49226, 0.001205, 0.018051], [8.509618, 2.841816, 0.0168], [2.863047, 2.802142, 0.015892], [2.88525, 5.651094, 0.015082], [1.437679, 1.393015, 2.034129], [9.933689, 1.414194, 1.946381], [9.94967, 4.243457, 2.034307], [4.291133, 4.211929, 2.027785], [7.085439, 1.429713, 2.031551], [2.827707, 2.820625, 3.945849], [2.883412, 5.607467, 3.951906], [5.652321, 2.807752, 4.243877], [8.527561, 0.036652, 3.92432], [8.5508, 2.81263, 3.931473], [3.096926, 6.563333, 14.234284], [8.132196, -0.849404, 14.241348], [7.567504, 3.148275, 14.237685], [9.871696, 1.425291, 14.532764], [3.685398, 2.538238, 14.237133], [7.895184, 1.167687, 12.307875], [1.647429, 2.312336, 12.326628], [9.576044, 3.389089, 12.320778], [3.327134, 4.537615, 12.334439], [5.611762, 2.85665, 12.245925], [9.83537, 1.441366, 10.30404], [3.617936, 2.564306, 10.313493], [3.079604, 6.522895, 10.310988], [8.124909, -0.791322, 10.303316], [7.591932, 3.141399, 10.309388], [3.342967, 4.54971, 8.308996], [8.449601, -2.767164, 8.385823], [7.969692, 1.231102, 8.012421], [1.637546, 2.328252, 8.288208], [9.57894, 3.406791, 8.29619], [8.113746, -0.888516, 6.325916], [7.542575, 3.250877, 6.300469], [9.896934, 1.440711, 6.027294], [3.680165, 2.554214, 6.409773], [3.091896, 6.567272, 6.394363], [2.893095, 0.007895, 16.664618], [8.450597, 5.657765, 16.681166], [5.681826, -0.038059, 16.661483], [5.656471, 2.828372, 16.366703], [5.682617, 5.696333, 16.681326], [4.294008, 1.427096, 18.576244], [7.10568, -1.43133, 18.583369], [4.25466, 7.089081, 18.578636], [7.067315, 4.222218, 18.585608], [4.27098, -1.402519, 18.666475], [5.681348, 2.82083, 0.017163], [5.669411, 5.650249, 0.01602], [2.865243, 0.019091, 0.017018], [8.508338, 5.626748, 0.017565], [5.706486, -0.000275, 0.019121], [7.074482, 4.215779, 2.030526], [4.280291, -1.410116, 1.956082], [4.305915, 1.416406, 2.044073], [7.115668, -1.443366, 2.033326], [4.271754, 7.084989, 2.035555], [8.463417, 5.640243, 3.948062], [5.712549, -0.059845, 3.966066], [0.027211, -0.025004, 4.230297], [5.698222, 5.683289, 3.940523], [2.916707, -0.002711, 3.968674], [5.929969, 0.907137, 14.228709], [5.304099, 4.794202, 14.253485], [1.918605, 0.336733, 14.248771], [4.226439, -1.398726, 14.540326], [9.331097, 5.360175, 14.240763], [5.07353, 6.818904, 12.334444], [7.291707, 5.128133, 12.339664], [3.934038, 0.56476, 12.330223], [6.1533, -1.123301, 12.330723], [-0.033511, 0.035085, 12.242479], [4.195194, -1.399059, 10.321775], [9.2657, 5.368428, 10.313992], [5.900535, 0.861746, 10.321787], [5.303715, 4.840461, 10.3183], [1.955559, 0.340781, 10.315765], [6.152178, -1.109382, 8.306199], [5.631532, 2.851565, 8.384039], [5.077131, 6.826592, 8.291874], [7.287489, 5.135252, 8.298762], [3.935894, 0.569264, 8.314652], [5.290164, 4.793704, 6.375627], [1.921311, 0.346163, 6.379611], [4.230976, -1.415588, 6.09017], [9.336998, 5.378759, 6.399984], [5.875915, 0.908559, 6.380808]]}, "relaxed_by_dft_angstrom": {"symbols": ["Al", "Al", "Al", "Al", "Al", "Al", "Al", "Al", "Al", "Al", "Al", "Al", "Al", "Al", "Al", "Al", "Al", "Al", "Al", "Al", "Al", "Al", "Al", "Al", "Al", "Al", "Al", "Al", "Al", "Al", "Al", "Al", "Al", "Al", "Al", "Al", "Al", "Al", "Al", "Al", "Al", "Al", "Au", "Al", "Al", "Al", "Al", "Al", "Al", "Al", "Al", "Al", "Al", "Al", "Al", "Al", "Al", "Al", "Al", "Al", "Al", "Al", "Al", "Al", "Al", "Al", "Al", "Al", "Al", "Al", "Al", "Al", "Al", "Al", "Al", "Al", "Al", "Al", "Al", "Al", "Al", "Al", "Al", "Al", "Al", "Al", "Al", "Al", "Al", "Al", "Al", "Al", "Al", "Al", "Al", "Al", "Al", "Al", "Al", "Al"], "cell": [[8.470856, -2.823619, 0.0], [2.823619, 8.470856, 0.0], [0.0, 0.0, 20.58118]], "positions": [[8.541316, 2.828423, 16.661181], [2.805906, 2.831281, 16.675968], [2.855894, 5.605881, 16.664782], [8.488345, -2.817882, 16.36889], [8.50639, 0.047858, 16.671482], [9.940239, 4.249414, 18.58014], [4.28376, 4.212241, 18.581019], [7.081338, 1.438461, 18.578242], [1.418721, 1.398903, 18.580426], [9.915754, 1.418377, 18.666035], [8.507561, -2.828463, 0.01565], [8.49042, -0.001077, 0.015899], [8.508194, 2.841927, 0.019099], [2.861369, 2.802189, 0.016419], [2.882525, 5.646737, 0.017076], [1.430255, 1.392864, 2.03179], [9.923436, 1.41332, 1.9496], [9.947275, 4.241889, 2.03782], [4.294008, 4.208499, 2.020842], [7.086107, 1.432746, 2.037199], [2.834213, 2.819778, 3.931298], [2.883368, 5.598157, 3.943122], [5.680794, 2.821556, 4.246864], [8.52692, 0.038458, 3.932413], [8.555742, 2.817322, 3.951354], [3.096455, 6.560192, 14.23522], [8.132561, -0.853948, 14.238718], [7.564989, 3.156267, 14.240344], [9.865454, 1.427957, 14.536343], [3.682606, 2.538403, 14.232753], [7.901812, 1.16966, 12.32317], [1.6502, 2.311775, 12.324281], [9.577345, 3.388337, 12.321028], [3.329094, 4.534473, 12.328973], [5.618062, 2.849869, 12.239082], [9.84316, 1.438776, 10.306568], [3.622836, 2.559821, 10.307338], [3.083457, 6.510227, 10.317533], [8.134542, -0.80131, 10.30695], [7.601864, 3.15337, 10.309833], [3.346201, 4.550842, 8.299738], [8.446957, -2.795043, 8.380543], [7.923732, 1.205799, 8.113012], [1.644993, 2.323018, 8.289962], [9.582069, 3.395214, 8.292948], [8.122002, -0.870773, 6.346877], [7.556309, 3.212366, 6.341973], [9.88711, 1.435602, 6.036709], [3.670855, 2.564575, 6.397833], [3.086343, 6.554912, 6.38124], [2.89522, 0.009069, 16.664841], [8.454657, 5.654268, 16.67655], [5.683955, -0.040445, 16.663935], [5.664112, 2.827784, 16.367014], [5.682819, 5.692502, 16.676108], [4.294033, 1.42579, 18.57948], [7.107298, -1.433437, 18.58139], [4.255475, 7.085866, 18.575837], [7.068069, 4.220802, 18.581753], [4.272099, -1.405614, 18.663803], [5.686885, 2.820647, 0.016795], [5.668413, 5.650003, 0.015866], [2.862856, 0.020807, 0.013688], [8.507266, 5.627429, 0.020126], [5.708344, 0.000295, 0.018804], [7.077031, 4.214138, 2.034359], [4.277796, -1.411212, 1.951917], [4.304996, 1.416593, 2.040755], [7.115039, -1.441225, 2.034165], [4.261531, 7.084213, 2.0328], [8.46125, 5.647198, 3.94273], [5.704599, -0.051892, 3.962635], [0.018564, -0.014224, 4.239578], [5.694595, 5.684516, 3.932247], [2.901356, -0.003178, 3.953993], [5.924407, 0.906561, 14.22928], [5.300811, 4.78916, 14.247925], [1.921822, 0.336941, 14.247575], [4.22034, -1.396511, 14.544308], [9.331296, 5.364155, 14.232938], [5.077867, 6.816963, 12.339399], [7.298274, 5.132568, 12.335082], [3.935961, 0.565804, 12.326676], [6.157355, -1.114208, 12.322361], [-0.030634, 0.029063, 12.243758], [4.205326, -1.378477, 10.318106], [9.270924, 5.375604, 10.306242], [5.918796, 0.871517, 10.305247], [5.319798, 4.846646, 10.321251], [1.952424, 0.335578, 10.318701], [6.147243, -1.112128, 8.298348], [5.607469, 2.879593, 8.381735], [5.071436, 6.826493, 8.29258], [7.290469, 5.157297, 8.29449], [3.917613, 0.570355, 8.298837], [5.300291, 4.801057, 6.368429], [1.909605, 0.355892, 6.369408], [4.221416, -1.393097, 6.076786], [9.32796, 5.37471, 6.39768], [5.882866, 0.919061, 6.382949]]}}, {"cell": "Σ5(100) twist boundary with one Au", "site": "in place of one Al, 0.2 Å from site 2, 12 neighbours at 2.76–3.15 Å and the next at 3.92", "energy_from_the_grain_eV": 0.011, "k_mesh": [6, 6, 3], "energy_eV": -66659.74092453902, "stress_GPa": [[-0.076, -0.0, 0.0], [-0.0, -0.076, 0.0], [0.0, 0.0, -0.0474]], "total_site_moment_bohr_magnetons": 0.0, "start_made_by": "relaxation in the learned potential PET-OMat", "start_angstrom": {"symbols": ["Al", "Al", "Al", "Al", "Al", "Al", "Al", "Al", "Al", "Al", "Al", "Al", "Al", "Al", "Al", "Al", "Al", "Al", "Al", "Al", "Al", "Al", "Al", "Al", "Al", "Al", "Al", "Al", "Al", "Al", "Al", "Al", "Al", "Al", "Al", "Al", "Al", "Al", "Al", "Al", "Al", "Al", "Al", "Al", "Al", "Al", "Al", "Al", "Al", "Al", "Al", "Al", "Al", "Al", "Al", "Al", "Al", "Al", "Al", "Al", "Al", "Al", "Al", "Al", "Al", "Al", "Al", "Al", "Al", "Al", "Al", "Al", "Au", "Al", "Al", "Al", "Al", "Al", "Al", "Al", "Al", "Al", "Al", "Al", "Al", "Al", "Al", "Al", "Al", "Al", "Al", "Al", "Al", "Al", "Al", "Al", "Al", "Al", "Al", "Al"], "cell": [[8.470856, -2.823619, 0.0], [2.823619, 8.470856, 0.0], [0.0, 0.0, 20.58118]], "positions": [[8.518971, 2.839622, 16.663635], [2.781746, 2.839292, 16.663635], [2.826789, 5.618935, 16.662068], [8.473976, -2.807781, 16.358076], [8.473927, 0.059978, 16.662068], [9.912244, 4.265876, 18.573947], [4.252246, 4.225495, 18.572056], [7.04847, 1.453419, 18.572056], [1.388471, 1.413036, 18.573947], [9.885786, 1.427647, 18.655946], [8.473976, -2.807781, 0.018273], [8.455907, 0.021027, 0.00513], [8.474588, 2.863096, 0.00649], [2.826127, 2.815816, 0.00649], [2.844809, 5.657887, 0.00513], [1.393999, 1.416756, 2.022487], [9.885786, 1.427647, 1.94858], [9.906716, 4.262157, 2.022487], [4.242616, 4.227088, 2.03013], [7.058101, 1.451825, 2.03013], [2.786752, 2.846037, 3.932959], [2.825555, 5.654583, 3.94858], [5.650358, 2.839457, 4.24108], [8.475161, 0.02433, 3.94858], [8.513964, 2.832876, 3.932959], [3.134221, 6.546434, 14.231084], [8.166495, -0.867521, 14.231084], [7.592153, 3.147694, 14.233901], [9.885786, 1.427647, 14.533879], [3.708562, 2.53122, 14.233901], [7.934783, 1.157097, 12.324973], [1.685154, 2.299237, 12.320431], [9.615561, 3.379677, 12.320431], [3.365932, 4.521816, 12.324973], [5.650358, 2.839457, 12.239284], [9.885786, 1.427647, 10.311094], [3.663175, 2.540952, 10.309747], [3.127767, 6.496895, 10.301426], [8.172948, -0.817981, 10.301426], [7.637541, 3.137962, 10.309747], [3.370426, 4.505034, 8.29864], [8.473976, -2.807781, 8.375305], [7.930289, 1.173879, 8.29864], [1.678343, 2.304544, 8.283211], [9.622372, 3.37437, 8.283211], [8.160109, -0.84741, 6.407156], [7.595268, 3.149632, 6.368184], [9.885786, 1.427647, 6.048576], [3.705447, 2.529282, 6.368184], [3.140608, 6.526323, 6.407156], [2.870879, 0.015887, 16.662068], [8.429837, 5.663027, 16.662068], [5.650522, -0.029155, 16.663635], [5.650358, 2.839457, 16.358667], [5.650194, 5.708069, 16.663635], [4.26432, 1.441345, 18.572056], [7.076778, -1.42243, 18.573947], [4.223937, 7.101344, 18.573947], [7.036395, 4.237568, 18.572056], [4.238548, -1.395971, 18.655946], [5.650358, 2.839457, 0.013596], [5.626718, 5.663688, 0.00649], [2.831928, 0.033907, 0.00513], [8.468788, 5.645006, 0.00513], [5.673997, 0.015226, 0.00649], [7.037988, 4.247199, 2.03013], [4.238548, -1.395971, 1.94858], [4.262726, 1.431715, 2.03013], [7.073059, -1.416901, 2.022487], [4.227657, 7.095815, 2.022487], [8.465485, 5.66426, 3.94858], [5.643776, -0.024149, 3.932959], [0.00312, 0.015838, 4.499559], [5.656939, 5.703063, 3.932959], [2.835231, 0.014654, 3.94858], [5.958595, 0.897661, 14.233901], [5.342121, 4.781252, 14.233901], [1.94338, 0.32332, 14.231084], [4.238548, -1.395971, 14.533879], [9.357334, 5.355593, 14.231084], [5.110137, 6.804661, 12.320431], [7.332717, 5.123882, 12.324973], [3.967998, 0.555033, 12.324973], [6.190578, -1.125747, 12.320431], [0.00312, 0.015838, 12.231264], [4.238548, -1.395971, 10.311094], [9.307794, 5.362046, 10.301426], [5.948863, 0.852273, 10.309747], [5.351852, 4.826641, 10.309747], [1.992921, 0.316867, 10.301426], [6.185271, -1.132557, 8.283211], [5.650358, 2.839457, 8.368641], [5.115443, 6.811471, 8.283211], [7.315935, 5.119388, 8.29864], [3.98478, 0.559527, 8.29864], [5.340183, 4.784367, 6.368184], [1.963491, 0.329707, 6.407156], [4.238548, -1.395971, 6.048576], [9.337223, 5.349207, 6.407156], [5.960533, 0.894547, 6.368184]]}, "relaxed_by_dft_angstrom": {"symbols": ["Al", "Al", "Al", "Al", "Al", "Al", "Al", "Al", "Al", "Al", "Al", "Al", "Al", "Al", "Al", "Al", "Al", "Al", "Al", "Al", "Al", "Al", "Al", "Al", "Al", "Al", "Al", "Al", "Al", "Al", "Al", "Al", "Al", "Al", "Al", "Al", "Al", "Al", "Al", "Al", "Al", "Al", "Al", "Al", "Al", "Al", "Al", "Al", "Al", "Al", "Al", "Al", "Al", "Al", "Al", "Al", "Al", "Al", "Al", "Al", "Al", "Al", "Al", "Al", "Al", "Al", "Al", "Al", "Al", "Al", "Al", "Al", "Au", "Al", "Al", "Al", "Al", "Al", "Al", "Al", "Al", "Al", "Al", "Al", "Al", "Al", "Al", "Al", "Al", "Al", "Al", "Al", "Al", "Al", "Al", "Al", "Al", "Al", "Al", "Al"], "cell": [[8.470856, -2.823619, 0.0], [2.823619, 8.470856, 0.0], [0.0, 0.0, 20.58118]], "positions": [[8.521378, 2.841813, 16.662927], [2.779338, 2.8371, 16.662927], [2.82747, 5.619529, 16.665602], [8.473976, -2.807781, 16.363483], [8.473245, 0.059384, 16.665602], [9.912737, 4.265461, 18.577888], [4.251994, 4.224787, 18.571691], [7.048722, 1.454126, 18.571691], [1.387979, 1.413453, 18.577888], [9.885786, 1.427647, 18.657252], [8.473976, -2.807781, 0.019001], [8.453856, 0.021514, 0.005133], [8.475649, 2.861603, 0.007548], [2.825066, 2.817311, 0.007548], [2.84686, 5.6574, 0.005133], [1.389341, 1.417839, 2.022619], [9.885786, 1.427647, 1.947212], [9.911374, 4.261075, 2.022619], [4.253388, 4.23451, 2.026031], [7.047328, 1.444404, 2.026031], [2.794499, 2.866201, 3.926754], [2.833145, 5.653893, 3.941277], [5.650358, 2.839457, 4.239916], [8.467571, 0.02502, 3.941277], [8.506216, 2.812712, 3.926754], [3.136394, 6.546419, 14.234795], [8.164322, -0.867506, 14.234795], [7.591456, 3.149147, 14.232855], [9.885786, 1.427647, 14.536657], [3.70926, 2.529767, 14.232855], [7.934977, 1.15881, 12.32657], [1.68409, 2.302391, 12.324238], [9.616625, 3.376522, 12.324238], [3.365739, 4.520104, 12.32657], [5.650358, 2.839457, 12.237763], [9.885786, 1.427647, 10.304407], [3.664274, 2.540358, 10.304527], [3.127657, 6.494038, 10.312832], [8.173059, -0.815124, 10.312832], [7.636441, 3.138555, 10.304527], [3.359935, 4.50556, 8.289104], [8.473976, -2.807781, 8.407289], [7.94078, 1.173353, 8.289104], [1.685465, 2.292459, 8.288621], [9.615251, 3.386455, 8.288621], [8.17498, -0.853348, 6.405023], [7.595884, 3.161946, 6.364196], [9.885786, 1.427647, 6.055225], [3.704831, 2.516968, 6.364196], [3.125736, 6.532261, 6.405023], [2.870285, 0.016569, 16.665602], [8.43043, 5.662344, 16.665602], [5.652714, -0.031563, 16.662927], [5.650358, 2.839457, 16.357001], [5.648001, 5.710477, 16.662927], [4.265027, 1.441093, 18.571691], [7.076362, -1.422922, 18.577888], [4.224354, 7.101836, 18.577888], [7.035688, 4.237821, 18.571691], [4.238548, -1.395971, 18.657252], [5.650358, 2.839457, 0.010253], [5.628212, 5.664748, 0.007548], [2.832415, 0.035959, 0.005133], [8.468301, 5.642955, 0.005133], [5.672503, 0.014166, 0.007548], [7.045411, 4.236427, 2.026031], [4.238548, -1.395971, 1.947212], [4.255305, 1.442487, 2.026031], [7.071976, -1.42156, 2.022619], [4.228739, 7.100473, 2.022619], [8.464794, 5.65667, 3.941277], [5.623613, -0.016402, 3.926754], [0.00312, 0.015838, 4.482633], [5.677102, 5.695316, 3.926754], [2.835921, 0.022244, 3.941277], [5.960048, 0.898359, 14.232855], [5.340668, 4.780555, 14.232855], [1.943395, 0.325493, 14.234795], [4.238548, -1.395971, 14.536657], [9.35732, 5.353421, 14.234795], [5.113292, 6.805724, 12.324238], [7.331005, 5.124076, 12.32657], [3.969711, 0.554838, 12.32657], [6.187423, -1.126811, 12.324238], [0.00312, 0.015838, 12.241606], [4.238548, -1.395971, 10.304407], [9.304939, 5.362158, 10.312832], [5.949456, 0.853373, 10.304527], [5.351259, 4.82554, 10.304527], [1.995777, 0.316756, 10.312832], [6.197355, -1.125436, 8.288621], [5.650358, 2.839457, 8.363455], [5.10336, 6.80435, 8.288621], [7.316461, 5.129879, 8.289104], [3.984254, 0.549034, 8.289104], [5.327868, 4.784983, 6.364196], [1.957553, 0.314835, 6.405023], [4.238548, -1.395971, 6.055225], [9.343162, 5.364079, 6.405023], [5.972847, 0.89393, 6.364196]]}}], "run_times": ["r²SCAN equation of state in the DFT code (1 atoms): 5 s on 16 vCPUs (AMD EPYC).", "vibrations with the learned potential PET-OMat (108 atoms): 67 s on 16 vCPUs (Intel Xeon).", "search for sites, and vibrations, with the learned potential PET-OMat, 4 runs (88 to 108 atoms): 113 to 214 s each on 16 vCPUs (AMD EPYC, Intel Xeon).", "r²SCAN relaxation, 15 runs (88 to 108 atoms): 35 to 611 s each on 16 vCPUs (AMD EPYC, Intel Xeon).", "search for the boundary's structure with the learned potential PET-OMat, 3 runs (88 to 100 atoms): 37 to 52 s each on 16 vCPUs (Intel Xeon)."]}